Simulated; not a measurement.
{"series": "Added H atoms in amorphous In–Ga–Zn oxides with In:Ga = 1:2", "what_changes": "Zn's share of the cations, and the rate of cooling where the members' names differ in it", "about": "These values are gathered from the members' own records, and the series may have further members that aren't given here. A pair of members is compared in the methods that have both. The methods disagree on it if two put it in opposite orders, each by more than any stated margin, and it's otherwise too close to tell if one is within that margin. Signs are counted likewise. A percentage is null where the mean size is within the margin. Agreement between methods doesn't show that they're right.", "quantities": [{"quantity": "the share of sites that aren't at charge +1 with the Fermi level at the conduction edge, before any hop, in %", "methods_and_checks": ["Plane-wave PAW DFT, in periodic amorphous cells of about 72 metal atoms that a learned potential quenched and r²SCAN relaxed. r²SCAN found the structures, and the hybrids are single points there. DD-PBE0 has 1/ε∞ of exact exchange, and HISS is a double range-separated hybrid. \"HSE06, relaxed\" is no single point, but has each structure converged again in HSE06. At each charge DFT relaxed starting structures about the site, and for a full shell that stayed there a learned potential proposed more. The lowest form at the site was taken, which needn't be the lowest in the cell. Where hops were searched, it then settled, step by step, into any lower minimum that it reaches with its electrons kept, either over less than 0.2 eV or, if that minimum is no hop away, by a way no higher than its lowest hop. Values are for the settled form unless they say otherwise. H was searched throughout one sphere, of radius 3.5 Å about an O, so its forms lie at different places. At +1 it's a hydroxyl. At −1 it was searched as H⁻ on metal, and separately as a hydroxyl beside two electrons that metals trap within 4.2 Å of the H, and a level takes the lower of those in each method unless it says otherwise. That second search mostly began by drawing two metals together as the O between them made way. It had no learned potential, hops or settling, so how fast its form arises is unknown, and charge 0 wasn't started from it. A formation energy has the Fermi level at the conduction edge, counts O from ½O₂ and H from ½H₂ at rest, and has Kumagai and Oba's correction for a charge's images. A level (q/q′) is the Fermi level at which those charges tie. Levels are counted from the same method's conduction edge in the perfect cell, with its atoms at rest, so a negative one is in the gap and a positive one in the band. A site that traps nothing in r²SCAN counts as a donor in the hybrids too, in which no search was made. From each method's conduction edge, 29 levels lay on average 0.57 eV higher in r²SCAN than in the RPA with G₀W₀'s edge, and 0.40 higher in HSE06 (19 and 14% of G₀W₀'s gap). DD-PBE0's and HISS's differed from the RPA's by 2 and 5% of it (root mean squares), though their gaps are 17% wider. In a larger sample r²SCAN's offset from the RPA was about 60% greater in Ga₂O₃ than in In-rich films, and HSE06's 35% (from seven and eight levels), so both probably understate a fall in levels with Ga. Shallow forms may ionise in a larger cell, and are commonest in films with little Ga. We found no measured thermodynamic level or formation energy of this defect in an amorphous film, so those and their trends with composition are unchecked. r²SCAN and HSE06 make H a shallow donor in crystalline ZnO, In₂O₃ and β-Ga₂O₃, as H or muonium is observed to be, while DD-PBE0 and HISS put its (+1/−1) level 0.3 eV under β-Ga₂O₃'s conduction edge. In dense amorphous InGaZnO₄ each method makes the lowest H⁺ stabler than the lowest H⁻ up to the conduction edge, in all eight cells, and in HSE06 no neutral atom was stable at any of 58 sites, as measured carriers and muons imply. A hydroxyl beside two trapped electrons, which was searched after that check, is stabler than the cell's lowest H⁺ at the edge in one of them in DD-PBE0 and HISS, and in none in r²SCAN or HSE06. With no bar set, H⁻'s filled level there (at the 50 or so sites where it stood out from the valence band) was on average 27% shallower in HSE06 than a measured state that grows with H but may be OH's, and 3 to 6% deeper in HISS and DD-PBE0. Five of hydrogen's harmonic wavenumbers in crystalline ZnO and In₂O₃ were 5.3% from measured ones in r²SCAN (root mean square, with the stretches' anharmonicity taken out), which just misses our bar of 5%. HSE06's gap of amorphous InGaZnO₄ is 21% under measured ones, and DD-PBE0's and HISS's are 8 to 9% over."], "members": [{"member": "In:Ga:Zn = 1:2:0, cooled at 10 K/ps", "note": "Of 32 sites.", "r²SCAN": 0.0, "HSE06": 0.0, "DD-PBE0": 25.0}, {"member": "In:Ga:Zn = 1:2:1, cooled at 10 K/ps", "note": "Of 32 sites.", "r²SCAN": 0.0, "HSE06": 6.0, "DD-PBE0": 44.0, "HISS": 16.0}]}, {"quantity": "the mean over sites of the level (+1/−1) from the conduction edge, in eV", "methods_and_checks": ["Plane-wave PAW DFT, in periodic amorphous cells of about 72 metal atoms that a learned potential quenched and r²SCAN relaxed. r²SCAN found the structures, and the hybrids are single points there. DD-PBE0 has 1/ε∞ of exact exchange, and HISS is a double range-separated hybrid. \"HSE06, relaxed\" is no single point, but has each structure converged again in HSE06. At each charge DFT relaxed starting structures about the site, and for a full shell that stayed there a learned potential proposed more. The lowest form at the site was taken, which needn't be the lowest in the cell. Where hops were searched, it then settled, step by step, into any lower minimum that it reaches with its electrons kept, either over less than 0.2 eV or, if that minimum is no hop away, by a way no higher than its lowest hop. Values are for the settled form unless they say otherwise. H was searched throughout one sphere, of radius 3.5 Å about an O, so its forms lie at different places. At +1 it's a hydroxyl. At −1 it was searched as H⁻ on metal, and separately as a hydroxyl beside two electrons that metals trap within 4.2 Å of the H, and a level takes the lower of those in each method unless it says otherwise. That second search mostly began by drawing two metals together as the O between them made way. It had no learned potential, hops or settling, so how fast its form arises is unknown, and charge 0 wasn't started from it. A formation energy has the Fermi level at the conduction edge, counts O from ½O₂ and H from ½H₂ at rest, and has Kumagai and Oba's correction for a charge's images. A level (q/q′) is the Fermi level at which those charges tie. Levels are counted from the same method's conduction edge in the perfect cell, with its atoms at rest, so a negative one is in the gap and a positive one in the band. A site that has no such form, as one that traps nothing, has no value. Two sites of a cell that give the same values, as where they lead to one form, count once. The methods share their sites, so they can agree on a difference that is only the sites' scatter, and the margin is only about one standard error of a difference. From each method's conduction edge, 29 levels lay on average 0.57 eV higher in r²SCAN than in the RPA with G₀W₀'s edge, and 0.40 higher in HSE06 (19 and 14% of G₀W₀'s gap). DD-PBE0's and HISS's differed from the RPA's by 2 and 5% of it (root mean squares), though their gaps are 17% wider. In a larger sample r²SCAN's offset from the RPA was about 60% greater in Ga₂O₃ than in In-rich films, and HSE06's 35% (from seven and eight levels), so both probably understate a fall in levels with Ga. Shallow forms may ionise in a larger cell, and are commonest in films with little Ga. We found no measured thermodynamic level or formation energy of this defect in an amorphous film, so those and their trends with composition are unchecked. r²SCAN and HSE06 make H a shallow donor in crystalline ZnO, In₂O₃ and β-Ga₂O₃, as H or muonium is observed to be, while DD-PBE0 and HISS put its (+1/−1) level 0.3 eV under β-Ga₂O₃'s conduction edge. In dense amorphous InGaZnO₄ each method makes the lowest H⁺ stabler than the lowest H⁻ up to the conduction edge, in all eight cells, and in HSE06 no neutral atom was stable at any of 58 sites, as measured carriers and muons imply. A hydroxyl beside two trapped electrons, which was searched after that check, is stabler than the cell's lowest H⁺ at the edge in one of them in DD-PBE0 and HISS, and in none in r²SCAN or HSE06. With no bar set, H⁻'s filled level there (at the 50 or so sites where it stood out from the valence band) was on average 27% shallower in HSE06 than a measured state that grows with H but may be OH's, and 3 to 6% deeper in HISS and DD-PBE0. Five of hydrogen's harmonic wavenumbers in crystalline ZnO and In₂O₃ were 5.3% from measured ones in r²SCAN (root mean square, with the stretches' anharmonicity taken out), which just misses our bar of 5%. HSE06's gap of amorphous InGaZnO₄ is 21% under measured ones, and DD-PBE0's and HISS's are 8 to 9% over."], "members": [{"member": "In:Ga:Zn = 1:2:0, cooled at 10 K/ps", "note": "Over 30 of 32 sites, with a standard error of about 0.04. At 3 of those 30 sites it rests on a form that is shallow in r²SCAN, with a filled level over the conduction edge or within 0.3 eV of it, and half or more of such forms ionised in a larger cell.", "r²SCAN": 0.74, "HSE06": 0.55, "DD-PBE0": 0.13, "HISS": 0.24, "HSE06, relaxed": 0.52}, {"member": "In:Ga:Zn = 1:2:1, cooled at 10 K/ps", "note": "Over 32 of 32 sites, with a standard error of about 0.04. At 8 of those 32 sites it rests on a form that is shallow in r²SCAN, with a filled level over the conduction edge or within 0.3 eV of it, and half or more of such forms ionised in a larger cell.", "r²SCAN": 0.7, "HSE06": 0.5, "DD-PBE0": 0.07, "HISS": 0.19, "HSE06, relaxed": 0.46}], "agreement": {"margin": 0.06, "all methods": {"on_each_member's_sign": {"agree": 2, "disagree": 0}, "on_each_pair's_order": {"agree": 0, "disagree": 0, "too_close_to_tell": 1}}, "HSE06 against r²SCAN": {"on_each_member's_sign": {"agree": 2, "disagree": 0}, "on_each_pair's_order": {"agree": 0, "disagree": 0, "too_close_to_tell": 1}, "mean_difference": -0.195, "mean_absolute_difference_as_percent_of_the_mean_size": 27.1, "mean_absolute_difference_in_changes_between_members_as_percent_of_their_mean_size": null}, "DD-PBE0 against r²SCAN": {"on_each_member's_sign": {"agree": 2, "disagree": 0}, "on_each_pair's_order": {"agree": 0, "disagree": 0, "too_close_to_tell": 1}, "mean_difference": -0.62, "mean_absolute_difference_as_percent_of_the_mean_size": 86.1, "mean_absolute_difference_in_changes_between_members_as_percent_of_their_mean_size": null}, "HISS against r²SCAN": {"on_each_member's_sign": {"agree": 2, "disagree": 0}, "on_each_pair's_order": {"agree": 0, "disagree": 0, "too_close_to_tell": 1}, "mean_difference": -0.505, "mean_absolute_difference_as_percent_of_the_mean_size": 70.1, "mean_absolute_difference_in_changes_between_members_as_percent_of_their_mean_size": null}, "HSE06, relaxed against r²SCAN": {"on_each_member's_sign": {"agree": 2, "disagree": 0}, "on_each_pair's_order": {"agree": 0, "disagree": 0, "too_close_to_tell": 1}, "mean_difference": -0.23, "mean_absolute_difference_as_percent_of_the_mean_size": 31.9, "mean_absolute_difference_in_changes_between_members_as_percent_of_their_mean_size": null}}}, {"quantity": "the mean over sites of the level (+1/−1) from the conduction edge once each charge has made the most downhill of its lowest few hops, if any, in eV", "methods_and_checks": ["Plane-wave PAW DFT, in periodic amorphous cells of about 72 metal atoms that a learned potential quenched and r²SCAN relaxed. r²SCAN found the structures, and the hybrids are single points there. DD-PBE0 has 1/ε∞ of exact exchange, and HISS is a double range-separated hybrid. \"HSE06, relaxed\" is no single point, but has each structure converged again in HSE06. At each charge DFT relaxed starting structures about the site, and for a full shell that stayed there a learned potential proposed more. The lowest form at the site was taken, which needn't be the lowest in the cell. Where hops were searched, it then settled, step by step, into any lower minimum that it reaches with its electrons kept, either over less than 0.2 eV or, if that minimum is no hop away, by a way no higher than its lowest hop. Values are for the settled form unless they say otherwise. H was searched throughout one sphere, of radius 3.5 Å about an O, so its forms lie at different places. At +1 it's a hydroxyl. At −1 it was searched as H⁻ on metal, and separately as a hydroxyl beside two electrons that metals trap within 4.2 Å of the H, and a level takes the lower of those in each method unless it says otherwise. That second search mostly began by drawing two metals together as the O between them made way. It had no learned potential, hops or settling, so how fast its form arises is unknown, and charge 0 wasn't started from it. A formation energy has the Fermi level at the conduction edge, counts O from ½O₂ and H from ½H₂ at rest, and has Kumagai and Oba's correction for a charge's images. A level (q/q′) is the Fermi level at which those charges tie. Levels are counted from the same method's conduction edge in the perfect cell, with its atoms at rest, so a negative one is in the gap and a positive one in the band. A site that has no such form, as one that traps nothing, has no value. Two sites of a cell that give the same values, as where they lead to one form, count once. The methods share their sites, so they can agree on a difference that is only the sites' scatter, and the margin is only about one standard error of a difference. From each method's conduction edge, 29 levels lay on average 0.57 eV higher in r²SCAN than in the RPA with G₀W₀'s edge, and 0.40 higher in HSE06 (19 and 14% of G₀W₀'s gap). DD-PBE0's and HISS's differed from the RPA's by 2 and 5% of it (root mean squares), though their gaps are 17% wider. In a larger sample r²SCAN's offset from the RPA was about 60% greater in Ga₂O₃ than in In-rich films, and HSE06's 35% (from seven and eight levels), so both probably understate a fall in levels with Ga. Shallow forms may ionise in a larger cell, and are commonest in films with little Ga. We found no measured thermodynamic level or formation energy of this defect in an amorphous film, so those and their trends with composition are unchecked. r²SCAN and HSE06 make H a shallow donor in crystalline ZnO, In₂O₃ and β-Ga₂O₃, as H or muonium is observed to be, while DD-PBE0 and HISS put its (+1/−1) level 0.3 eV under β-Ga₂O₃'s conduction edge. In dense amorphous InGaZnO₄ each method makes the lowest H⁺ stabler than the lowest H⁻ up to the conduction edge, in all eight cells, and in HSE06 no neutral atom was stable at any of 58 sites, as measured carriers and muons imply. A hydroxyl beside two trapped electrons, which was searched after that check, is stabler than the cell's lowest H⁺ at the edge in one of them in DD-PBE0 and HISS, and in none in r²SCAN or HSE06. With no bar set, H⁻'s filled level there (at the 50 or so sites where it stood out from the valence band) was on average 27% shallower in HSE06 than a measured state that grows with H but may be OH's, and 3 to 6% deeper in HISS and DD-PBE0. Five of hydrogen's harmonic wavenumbers in crystalline ZnO and In₂O₃ were 5.3% from measured ones in r²SCAN (root mean square, with the stretches' anharmonicity taken out), which just misses our bar of 5%. HSE06's gap of amorphous InGaZnO₄ is 21% under measured ones, and DD-PBE0's and HISS's are 8 to 9% over."], "members": [{"member": "In:Ga:Zn = 1:2:0, cooled at 10 K/ps", "note": "Over 30 of 32 sites, with a standard error of about 0.04. At 3 of those 30 sites it rests on a form that is shallow in r²SCAN, with a filled level over the conduction edge or within 0.3 eV of it, and half or more of such forms ionised in a larger cell.", "r²SCAN": 0.75, "HSE06": 0.56, "DD-PBE0": 0.14, "HISS": 0.24, "HSE06, relaxed": 0.52}, {"member": "In:Ga:Zn = 1:2:1, cooled at 10 K/ps", "note": "Over 32 of 32 sites, with a standard error of about 0.04. At 8 of those 32 sites it rests on a form that is shallow in r²SCAN, with a filled level over the conduction edge or within 0.3 eV of it, and half or more of such forms ionised in a larger cell.", "r²SCAN": 0.71, "HSE06": 0.51, "DD-PBE0": 0.08, "HISS": 0.2, "HSE06, relaxed": 0.47}], "agreement": {"margin": 0.06, "all methods": {"on_each_member's_sign": {"agree": 2, "disagree": 0}, "on_each_pair's_order": {"agree": 0, "disagree": 0, "too_close_to_tell": 1}}, "HSE06 against r²SCAN": {"on_each_member's_sign": {"agree": 2, "disagree": 0}, "on_each_pair's_order": {"agree": 0, "disagree": 0, "too_close_to_tell": 1}, "mean_difference": -0.195, "mean_absolute_difference_as_percent_of_the_mean_size": 26.7, "mean_absolute_difference_in_changes_between_members_as_percent_of_their_mean_size": null}, "DD-PBE0 against r²SCAN": {"on_each_member's_sign": {"agree": 2, "disagree": 0}, "on_each_pair's_order": {"agree": 0, "disagree": 0, "too_close_to_tell": 1}, "mean_difference": -0.62, "mean_absolute_difference_as_percent_of_the_mean_size": 84.9, "mean_absolute_difference_in_changes_between_members_as_percent_of_their_mean_size": null}, "HISS against r²SCAN": {"on_each_member's_sign": {"agree": 2, "disagree": 0}, "on_each_pair's_order": {"agree": 0, "disagree": 0, "too_close_to_tell": 1}, "mean_difference": -0.51, "mean_absolute_difference_as_percent_of_the_mean_size": 69.9, "mean_absolute_difference_in_changes_between_members_as_percent_of_their_mean_size": null}, "HSE06, relaxed against r²SCAN": {"on_each_member's_sign": {"agree": 2, "disagree": 0}, "on_each_pair's_order": {"agree": 0, "disagree": 0, "too_close_to_tell": 1}, "mean_difference": -0.235, "mean_absolute_difference_as_percent_of_the_mean_size": 32.2, "mean_absolute_difference_in_changes_between_members_as_percent_of_their_mean_size": null}}}, {"quantity": "the mean over sites of the formation energy at charge +1, in eV", "methods_and_checks": ["Plane-wave PAW DFT, in periodic amorphous cells of about 72 metal atoms that a learned potential quenched and r²SCAN relaxed. r²SCAN found the structures, and the hybrids are single points there. DD-PBE0 has 1/ε∞ of exact exchange, and HISS is a double range-separated hybrid. \"HSE06, relaxed\" is no single point, but has each structure converged again in HSE06. At each charge DFT relaxed starting structures about the site, and for a full shell that stayed there a learned potential proposed more. The lowest form at the site was taken, which needn't be the lowest in the cell. Where hops were searched, it then settled, step by step, into any lower minimum that it reaches with its electrons kept, either over less than 0.2 eV or, if that minimum is no hop away, by a way no higher than its lowest hop. Values are for the settled form unless they say otherwise. H was searched throughout one sphere, of radius 3.5 Å about an O, so its forms lie at different places. At +1 it's a hydroxyl. At −1 it was searched as H⁻ on metal, and separately as a hydroxyl beside two electrons that metals trap within 4.2 Å of the H, and a level takes the lower of those in each method unless it says otherwise. That second search mostly began by drawing two metals together as the O between them made way. It had no learned potential, hops or settling, so how fast its form arises is unknown, and charge 0 wasn't started from it. A formation energy has the Fermi level at the conduction edge, counts O from ½O₂ and H from ½H₂ at rest, and has Kumagai and Oba's correction for a charge's images. A level (q/q′) is the Fermi level at which those charges tie. Levels are counted from the same method's conduction edge in the perfect cell, with its atoms at rest, so a negative one is in the gap and a positive one in the band. A site that has no such form, as one that traps nothing, has no value. Two sites of a cell that give the same values, as where they lead to one form, count once. The methods share their sites, so they can agree on a difference that is only the sites' scatter, and the margin is only about one standard error of a difference. From each method's conduction edge, 29 levels lay on average 0.57 eV higher in r²SCAN than in the RPA with G₀W₀'s edge, and 0.40 higher in HSE06 (19 and 14% of G₀W₀'s gap). DD-PBE0's and HISS's differed from the RPA's by 2 and 5% of it (root mean squares), though their gaps are 17% wider. In a larger sample r²SCAN's offset from the RPA was about 60% greater in Ga₂O₃ than in In-rich films, and HSE06's 35% (from seven and eight levels), so both probably understate a fall in levels with Ga. Shallow forms may ionise in a larger cell, and are commonest in films with little Ga. We found no measured thermodynamic level or formation energy of this defect in an amorphous film, so those and their trends with composition are unchecked. r²SCAN and HSE06 make H a shallow donor in crystalline ZnO, In₂O₃ and β-Ga₂O₃, as H or muonium is observed to be, while DD-PBE0 and HISS put its (+1/−1) level 0.3 eV under β-Ga₂O₃'s conduction edge. In dense amorphous InGaZnO₄ each method makes the lowest H⁺ stabler than the lowest H⁻ up to the conduction edge, in all eight cells, and in HSE06 no neutral atom was stable at any of 58 sites, as measured carriers and muons imply. A hydroxyl beside two trapped electrons, which was searched after that check, is stabler than the cell's lowest H⁺ at the edge in one of them in DD-PBE0 and HISS, and in none in r²SCAN or HSE06. With no bar set, H⁻'s filled level there (at the 50 or so sites where it stood out from the valence band) was on average 27% shallower in HSE06 than a measured state that grows with H but may be OH's, and 3 to 6% deeper in HISS and DD-PBE0. Five of hydrogen's harmonic wavenumbers in crystalline ZnO and In₂O₃ were 5.3% from measured ones in r²SCAN (root mean square, with the stretches' anharmonicity taken out), which just misses our bar of 5%. HSE06's gap of amorphous InGaZnO₄ is 21% under measured ones, and DD-PBE0's and HISS's are 8 to 9% over."], "members": [{"member": "In:Ga:Zn = 1:2:0, cooled at 10 K/ps", "note": "Over 29 of 32 sites, with a standard error of about 0.05.", "r²SCAN": -0.69, "HSE06": -0.51, "DD-PBE0": -0.09, "HISS": -0.18, "HSE06, relaxed": -0.48}, {"member": "In:Ga:Zn = 1:2:1, cooled at 10 K/ps", "note": "Over 30 of 32 sites, with a standard error of about 0.05.", "r²SCAN": -0.69, "HSE06": -0.49, "DD-PBE0": -0.06, "HISS": -0.16, "HSE06, relaxed": -0.46}], "agreement": {"margin": 0.08, "all methods": {"on_each_member's_sign": {"agree": 1, "disagree": 0, "too_close_to_tell": 1}, "on_each_pair's_order": {"agree": 0, "disagree": 0, "too_close_to_tell": 1}}, "HSE06 against r²SCAN": {"on_each_member's_sign": {"agree": 2, "disagree": 0}, "on_each_pair's_order": {"agree": 0, "disagree": 0, "too_close_to_tell": 1}, "mean_difference": 0.19, "mean_absolute_difference_as_percent_of_the_mean_size": 27.5, "mean_absolute_difference_in_changes_between_members_as_percent_of_their_mean_size": null}, "DD-PBE0 against r²SCAN": {"on_each_member's_sign": {"agree": 1, "disagree": 0, "too_close_to_tell": 1}, "on_each_pair's_order": {"agree": 0, "disagree": 0, "too_close_to_tell": 1}, "mean_difference": 0.615, "mean_absolute_difference_as_percent_of_the_mean_size": 89.1, "mean_absolute_difference_in_changes_between_members_as_percent_of_their_mean_size": null}, "HISS against r²SCAN": {"on_each_member's_sign": {"agree": 2, "disagree": 0}, "on_each_pair's_order": {"agree": 0, "disagree": 0, "too_close_to_tell": 1}, "mean_difference": 0.52, "mean_absolute_difference_as_percent_of_the_mean_size": 75.4, "mean_absolute_difference_in_changes_between_members_as_percent_of_their_mean_size": null}, "HSE06, relaxed against r²SCAN": {"on_each_member's_sign": {"agree": 2, "disagree": 0}, "on_each_pair's_order": {"agree": 0, "disagree": 0, "too_close_to_tell": 1}, "mean_difference": 0.22, "mean_absolute_difference_as_percent_of_the_mean_size": 31.9, "mean_absolute_difference_in_changes_between_members_as_percent_of_their_mean_size": null}}}, {"quantity": "the mean over sites of the formation energy at charge −1, in eV", "methods_and_checks": ["Plane-wave PAW DFT, in periodic amorphous cells of about 72 metal atoms that a learned potential quenched and r²SCAN relaxed. r²SCAN found the structures, and the hybrids are single points there. DD-PBE0 has 1/ε∞ of exact exchange, and HISS is a double range-separated hybrid. \"HSE06, relaxed\" is no single point, but has each structure converged again in HSE06. At each charge DFT relaxed starting structures about the site, and for a full shell that stayed there a learned potential proposed more. The lowest form at the site was taken, which needn't be the lowest in the cell. Where hops were searched, it then settled, step by step, into any lower minimum that it reaches with its electrons kept, either over less than 0.2 eV or, if that minimum is no hop away, by a way no higher than its lowest hop. Values are for the settled form unless they say otherwise. H was searched throughout one sphere, of radius 3.5 Å about an O, so its forms lie at different places. At +1 it's a hydroxyl. At −1 it was searched as H⁻ on metal, and separately as a hydroxyl beside two electrons that metals trap within 4.2 Å of the H, and a level takes the lower of those in each method unless it says otherwise. That second search mostly began by drawing two metals together as the O between them made way. It had no learned potential, hops or settling, so how fast its form arises is unknown, and charge 0 wasn't started from it. A formation energy has the Fermi level at the conduction edge, counts O from ½O₂ and H from ½H₂ at rest, and has Kumagai and Oba's correction for a charge's images. A level (q/q′) is the Fermi level at which those charges tie. Levels are counted from the same method's conduction edge in the perfect cell, with its atoms at rest, so a negative one is in the gap and a positive one in the band. A site that has no such form, as one that traps nothing, has no value. Two sites of a cell that give the same values, as where they lead to one form, count once. The methods share their sites, so they can agree on a difference that is only the sites' scatter, and the margin is only about one standard error of a difference. From each method's conduction edge, 29 levels lay on average 0.57 eV higher in r²SCAN than in the RPA with G₀W₀'s edge, and 0.40 higher in HSE06 (19 and 14% of G₀W₀'s gap). DD-PBE0's and HISS's differed from the RPA's by 2 and 5% of it (root mean squares), though their gaps are 17% wider. In a larger sample r²SCAN's offset from the RPA was about 60% greater in Ga₂O₃ than in In-rich films, and HSE06's 35% (from seven and eight levels), so both probably understate a fall in levels with Ga. Shallow forms may ionise in a larger cell, and are commonest in films with little Ga. We found no measured thermodynamic level or formation energy of this defect in an amorphous film, so those and their trends with composition are unchecked. r²SCAN and HSE06 make H a shallow donor in crystalline ZnO, In₂O₃ and β-Ga₂O₃, as H or muonium is observed to be, while DD-PBE0 and HISS put its (+1/−1) level 0.3 eV under β-Ga₂O₃'s conduction edge. In dense amorphous InGaZnO₄ each method makes the lowest H⁺ stabler than the lowest H⁻ up to the conduction edge, in all eight cells, and in HSE06 no neutral atom was stable at any of 58 sites, as measured carriers and muons imply. A hydroxyl beside two trapped electrons, which was searched after that check, is stabler than the cell's lowest H⁺ at the edge in one of them in DD-PBE0 and HISS, and in none in r²SCAN or HSE06. With no bar set, H⁻'s filled level there (at the 50 or so sites where it stood out from the valence band) was on average 27% shallower in HSE06 than a measured state that grows with H but may be OH's, and 3 to 6% deeper in HISS and DD-PBE0. Five of hydrogen's harmonic wavenumbers in crystalline ZnO and In₂O₃ were 5.3% from measured ones in r²SCAN (root mean square, with the stretches' anharmonicity taken out), which just misses our bar of 5%. HSE06's gap of amorphous InGaZnO₄ is 21% under measured ones, and DD-PBE0's and HISS's are 8 to 9% over."], "members": [{"member": "In:Ga:Zn = 1:2:0, cooled at 10 K/ps", "note": "Over 31 of 32 sites, with a standard error of about 0.07. At 3 of those 31 sites it rests on a form that is shallow in r²SCAN, with a filled level over the conduction edge or within 0.3 eV of it, and half or more of such forms ionised in a larger cell.", "r²SCAN": 0.78, "HSE06": 0.59, "DD-PBE0": 0.17, "HISS": 0.31, "HSE06, relaxed": 0.55}, {"member": "In:Ga:Zn = 1:2:1, cooled at 10 K/ps", "note": "Over 32 of 32 sites, with a standard error of about 0.07. At 8 of those 32 sites it rests on a form that is shallow in r²SCAN, with a filled level over the conduction edge or within 0.3 eV of it, and half or more of such forms ionised in a larger cell.", "r²SCAN": 0.69, "HSE06": 0.49, "DD-PBE0": 0.06, "HISS": 0.21, "HSE06, relaxed": 0.45}], "agreement": {"margin": 0.1, "all methods": {"on_each_member's_sign": {"agree": 1, "disagree": 0, "too_close_to_tell": 1}, "on_each_pair's_order": {"agree": 0, "disagree": 0, "too_close_to_tell": 1}}, "HSE06 against r²SCAN": {"on_each_member's_sign": {"agree": 2, "disagree": 0}, "on_each_pair's_order": {"agree": 0, "disagree": 0, "too_close_to_tell": 1}, "mean_difference": -0.195, "mean_absolute_difference_as_percent_of_the_mean_size": 26.5, "mean_absolute_difference_in_changes_between_members_as_percent_of_their_mean_size": null}, "DD-PBE0 against r²SCAN": {"on_each_member's_sign": {"agree": 1, "disagree": 0, "too_close_to_tell": 1}, "on_each_pair's_order": {"agree": 0, "disagree": 0, "too_close_to_tell": 1}, "mean_difference": -0.62, "mean_absolute_difference_as_percent_of_the_mean_size": 84.4, "mean_absolute_difference_in_changes_between_members_as_percent_of_their_mean_size": null}, "HISS against r²SCAN": {"on_each_member's_sign": {"agree": 2, "disagree": 0}, "on_each_pair's_order": {"agree": 0, "disagree": 0, "too_close_to_tell": 1}, "mean_difference": -0.475, "mean_absolute_difference_as_percent_of_the_mean_size": 64.6, "mean_absolute_difference_in_changes_between_members_as_percent_of_their_mean_size": null}, "HSE06, relaxed against r²SCAN": {"on_each_member's_sign": {"agree": 2, "disagree": 0}, "on_each_pair's_order": {"agree": 0, "disagree": 0, "too_close_to_tell": 1}, "mean_difference": -0.235, "mean_absolute_difference_as_percent_of_the_mean_size": 32.0, "mean_absolute_difference_in_changes_between_members_as_percent_of_their_mean_size": null}}}, {"quantity": "the mean over sites of the highest filled Kohn–Sham level with over 8% on H, where that is near or over the valence edge, at charge −1, from the conduction edge, in eV", "methods_and_checks": ["Plane-wave PAW DFT, in periodic amorphous cells of about 72 metal atoms that a learned potential quenched and r²SCAN relaxed. r²SCAN found the structures, and the hybrids are single points there. DD-PBE0 has 1/ε∞ of exact exchange, and HISS is a double range-separated hybrid. \"HSE06, relaxed\" is no single point, but has each structure converged again in HSE06. At each charge DFT relaxed starting structures about the site, and for a full shell that stayed there a learned potential proposed more. The lowest form at the site was taken, which needn't be the lowest in the cell. Where hops were searched, it then settled, step by step, into any lower minimum that it reaches with its electrons kept, either over less than 0.2 eV or, if that minimum is no hop away, by a way no higher than its lowest hop. Values are for the settled form unless they say otherwise. H was searched throughout one sphere, of radius 3.5 Å about an O, so its forms lie at different places. At +1 it's a hydroxyl. At −1 it was searched as H⁻ on metal, and separately as a hydroxyl beside two electrons that metals trap within 4.2 Å of the H, and a level takes the lower of those in each method unless it says otherwise. That second search mostly began by drawing two metals together as the O between them made way. It had no learned potential, hops or settling, so how fast its form arises is unknown, and charge 0 wasn't started from it. A formation energy has the Fermi level at the conduction edge, counts O from ½O₂ and H from ½H₂ at rest, and has Kumagai and Oba's correction for a charge's images. A level (q/q′) is the Fermi level at which those charges tie. Levels are counted from the same method's conduction edge in the perfect cell, with its atoms at rest, so a negative one is in the gap and a positive one in the band. A site that has no such form, as one that traps nothing, has no value. Two sites of a cell that give the same values, as where they lead to one form, count once. The methods share their sites, so they can agree on a difference that is only the sites' scatter, and the margin is only about one standard error of a difference. From each method's conduction edge, 29 levels lay on average 0.57 eV higher in r²SCAN than in the RPA with G₀W₀'s edge, and 0.40 higher in HSE06 (19 and 14% of G₀W₀'s gap). DD-PBE0's and HISS's differed from the RPA's by 2 and 5% of it (root mean squares), though their gaps are 17% wider. In a larger sample r²SCAN's offset from the RPA was about 60% greater in Ga₂O₃ than in In-rich films, and HSE06's 35% (from seven and eight levels), so both probably understate a fall in levels with Ga. Shallow forms may ionise in a larger cell, and are commonest in films with little Ga. We found no measured thermodynamic level or formation energy of this defect in an amorphous film, so those and their trends with composition are unchecked. r²SCAN and HSE06 make H a shallow donor in crystalline ZnO, In₂O₃ and β-Ga₂O₃, as H or muonium is observed to be, while DD-PBE0 and HISS put its (+1/−1) level 0.3 eV under β-Ga₂O₃'s conduction edge. In dense amorphous InGaZnO₄ each method makes the lowest H⁺ stabler than the lowest H⁻ up to the conduction edge, in all eight cells, and in HSE06 no neutral atom was stable at any of 58 sites, as measured carriers and muons imply. A hydroxyl beside two trapped electrons, which was searched after that check, is stabler than the cell's lowest H⁺ at the edge in one of them in DD-PBE0 and HISS, and in none in r²SCAN or HSE06. With no bar set, H⁻'s filled level there (at the 50 or so sites where it stood out from the valence band) was on average 27% shallower in HSE06 than a measured state that grows with H but may be OH's, and 3 to 6% deeper in HISS and DD-PBE0. Five of hydrogen's harmonic wavenumbers in crystalline ZnO and In₂O₃ were 5.3% from measured ones in r²SCAN (root mean square, with the stretches' anharmonicity taken out), which just misses our bar of 5%. HSE06's gap of amorphous InGaZnO₄ is 21% under measured ones, and DD-PBE0's and HISS's are 8 to 9% over."], "members": [{"member": "In:Ga:Zn = 1:2:0, cooled at 10 K/ps", "note": "Over 27 of 32 sites, with a standard error of about 0.04. It leaves out any site whose level is buried in the valence band in one of these methods, and so may be too shallow.", "r²SCAN": -1.53, "HSE06": -2.43, "DD-PBE0": -3.44, "HISS": -3.29, "HSE06, relaxed": -2.46}, {"member": "In:Ga:Zn = 1:2:1, cooled at 10 K/ps", "note": "Over 22 of 32 sites, with a standard error of about 0.04. It leaves out any site whose level is buried in the valence band in one of these methods, and so may be too shallow.", "r²SCAN": -1.35, "HSE06": -2.31, "DD-PBE0": -3.34, "HISS": -3.14, "HSE06, relaxed": -2.35}], "agreement": {"margin": 0.05, "all methods": {"on_each_member's_sign": {"agree": 2, "disagree": 0}, "on_each_pair's_order": {"agree": 1, "disagree": 0}}, "HSE06 against r²SCAN": {"on_each_member's_sign": {"agree": 2, "disagree": 0}, "on_each_pair's_order": {"agree": 1, "disagree": 0}, "mean_difference": -0.93, "mean_absolute_difference_as_percent_of_the_mean_size": 64.6, "mean_absolute_difference_in_changes_between_members_as_percent_of_their_mean_size": 33.3}, "DD-PBE0 against r²SCAN": {"on_each_member's_sign": {"agree": 2, "disagree": 0}, "on_each_pair's_order": {"agree": 1, "disagree": 0}, "mean_difference": -1.95, "mean_absolute_difference_as_percent_of_the_mean_size": 135.4, "mean_absolute_difference_in_changes_between_members_as_percent_of_their_mean_size": 44.4}, "HISS against r²SCAN": {"on_each_member's_sign": {"agree": 2, "disagree": 0}, "on_each_pair's_order": {"agree": 1, "disagree": 0}, "mean_difference": -1.77, "mean_absolute_difference_as_percent_of_the_mean_size": 123.3, "mean_absolute_difference_in_changes_between_members_as_percent_of_their_mean_size": 16.7}, "HSE06, relaxed against r²SCAN": {"on_each_member's_sign": {"agree": 2, "disagree": 0}, "on_each_pair's_order": {"agree": 1, "disagree": 0}, "mean_difference": -0.965, "mean_absolute_difference_as_percent_of_the_mean_size": 67.0, "mean_absolute_difference_in_changes_between_members_as_percent_of_their_mean_size": 38.9}}}, {"quantity": "the mean over sites of the trapped electrons' Kohn–Sham level, where it's the highest filled one, at charge −1, from the conduction edge, in eV", "methods_and_checks": ["Plane-wave PAW DFT, in periodic amorphous cells of about 72 metal atoms that a learned potential quenched and r²SCAN relaxed. r²SCAN found the structures, and the hybrids are single points there. DD-PBE0 has 1/ε∞ of exact exchange, and HISS is a double range-separated hybrid. \"HSE06, relaxed\" is no single point, but has each structure converged again in HSE06. At each charge DFT relaxed starting structures about the site, and for a full shell that stayed there a learned potential proposed more. The lowest form at the site was taken, which needn't be the lowest in the cell. Where hops were searched, it then settled, step by step, into any lower minimum that it reaches with its electrons kept, either over less than 0.2 eV or, if that minimum is no hop away, by a way no higher than its lowest hop. Values are for the settled form unless they say otherwise. H was searched throughout one sphere, of radius 3.5 Å about an O, so its forms lie at different places. At +1 it's a hydroxyl. At −1 it was searched as H⁻ on metal, and separately as a hydroxyl beside two electrons that metals trap within 4.2 Å of the H, and a level takes the lower of those in each method unless it says otherwise. That second search mostly began by drawing two metals together as the O between them made way. It had no learned potential, hops or settling, so how fast its form arises is unknown, and charge 0 wasn't started from it. A formation energy has the Fermi level at the conduction edge, counts O from ½O₂ and H from ½H₂ at rest, and has Kumagai and Oba's correction for a charge's images. A level (q/q′) is the Fermi level at which those charges tie. Levels are counted from the same method's conduction edge in the perfect cell, with its atoms at rest, so a negative one is in the gap and a positive one in the band. A site that has no such form, as one that traps nothing, has no value. Two sites of a cell that give the same values, as where they lead to one form, count once. The methods share their sites, so they can agree on a difference that is only the sites' scatter, and the margin is only about one standard error of a difference. From each method's conduction edge, 29 levels lay on average 0.57 eV higher in r²SCAN than in the RPA with G₀W₀'s edge, and 0.40 higher in HSE06 (19 and 14% of G₀W₀'s gap). DD-PBE0's and HISS's differed from the RPA's by 2 and 5% of it (root mean squares), though their gaps are 17% wider. In a larger sample r²SCAN's offset from the RPA was about 60% greater in Ga₂O₃ than in In-rich films, and HSE06's 35% (from seven and eight levels), so both probably understate a fall in levels with Ga. Shallow forms may ionise in a larger cell, and are commonest in films with little Ga. We found no measured thermodynamic level or formation energy of this defect in an amorphous film, so those and their trends with composition are unchecked. r²SCAN and HSE06 make H a shallow donor in crystalline ZnO, In₂O₃ and β-Ga₂O₃, as H or muonium is observed to be, while DD-PBE0 and HISS put its (+1/−1) level 0.3 eV under β-Ga₂O₃'s conduction edge. In dense amorphous InGaZnO₄ each method makes the lowest H⁺ stabler than the lowest H⁻ up to the conduction edge, in all eight cells, and in HSE06 no neutral atom was stable at any of 58 sites, as measured carriers and muons imply. A hydroxyl beside two trapped electrons, which was searched after that check, is stabler than the cell's lowest H⁺ at the edge in one of them in DD-PBE0 and HISS, and in none in r²SCAN or HSE06. With no bar set, H⁻'s filled level there (at the 50 or so sites where it stood out from the valence band) was on average 27% shallower in HSE06 than a measured state that grows with H but may be OH's, and 3 to 6% deeper in HISS and DD-PBE0. Five of hydrogen's harmonic wavenumbers in crystalline ZnO and In₂O₃ were 5.3% from measured ones in r²SCAN (root mean square, with the stretches' anharmonicity taken out), which just misses our bar of 5%. HSE06's gap of amorphous InGaZnO₄ is 21% under measured ones, and DD-PBE0's and HISS's are 8 to 9% over."], "members": [{"member": "In:Ga:Zn = 1:2:0, cooled at 10 K/ps", "note": "Over 30 of 32 sites, with a standard error of about 0.07. It leaves out any site whose level is buried in the valence band in one of these methods, and so may be too shallow. At 4 of those 30 sites it rests on a form that is shallow in r²SCAN, with a filled level over the conduction edge or within 0.3 eV of it, and half or more of such forms ionised in a larger cell.", "r²SCAN": -0.64, "HSE06": -1.25, "DD-PBE0": -2.17, "HISS": -1.8, "HSE06, relaxed": -1.34}, {"member": "In:Ga:Zn = 1:2:1, cooled at 10 K/ps", "note": "Over 30 of 32 sites, with a standard error of about 0.09. It leaves out any site whose level is buried in the valence band in one of these methods, and so may be too shallow. At 11 of those 30 sites it rests on a form that is shallow in r²SCAN, with a filled level over the conduction edge or within 0.3 eV of it, and half or more of such forms ionised in a larger cell.", "r²SCAN": -0.54, "HSE06": -1.16, "DD-PBE0": -2.09, "HISS": -1.69, "HSE06, relaxed": -1.24}], "agreement": {"margin": 0.13, "all methods": {"on_each_member's_sign": {"agree": 2, "disagree": 0}, "on_each_pair's_order": {"agree": 0, "disagree": 0, "too_close_to_tell": 1}}, "HSE06 against r²SCAN": {"on_each_member's_sign": {"agree": 2, "disagree": 0}, "on_each_pair's_order": {"agree": 0, "disagree": 0, "too_close_to_tell": 1}, "mean_difference": -0.615, "mean_absolute_difference_as_percent_of_the_mean_size": 104.2, "mean_absolute_difference_in_changes_between_members_as_percent_of_their_mean_size": null}, "DD-PBE0 against r²SCAN": {"on_each_member's_sign": {"agree": 2, "disagree": 0}, "on_each_pair's_order": {"agree": 0, "disagree": 0, "too_close_to_tell": 1}, "mean_difference": -1.54, "mean_absolute_difference_as_percent_of_the_mean_size": 261.0, "mean_absolute_difference_in_changes_between_members_as_percent_of_their_mean_size": null}, "HISS against r²SCAN": {"on_each_member's_sign": {"agree": 2, "disagree": 0}, "on_each_pair's_order": {"agree": 0, "disagree": 0, "too_close_to_tell": 1}, "mean_difference": -1.16, "mean_absolute_difference_as_percent_of_the_mean_size": 195.8, "mean_absolute_difference_in_changes_between_members_as_percent_of_their_mean_size": null}, "HSE06, relaxed against r²SCAN": {"on_each_member's_sign": {"agree": 2, "disagree": 0}, "on_each_pair's_order": {"agree": 0, "disagree": 0, "too_close_to_tell": 1}, "mean_difference": -0.7, "mean_absolute_difference_as_percent_of_the_mean_size": 118.6, "mean_absolute_difference_in_changes_between_members_as_percent_of_their_mean_size": null}}}, {"quantity": "the mean over sites of the level (+1/−1) from the conduction edge with H⁻ alone at −1, in eV", "methods_and_checks": ["Plane-wave PAW DFT, in periodic amorphous cells of about 72 metal atoms that a learned potential quenched and r²SCAN relaxed. r²SCAN found the structures, and the hybrids are single points there. DD-PBE0 has 1/ε∞ of exact exchange, and HISS is a double range-separated hybrid. \"HSE06, relaxed\" is no single point, but has each structure converged again in HSE06. At each charge DFT relaxed starting structures about the site, and for a full shell that stayed there a learned potential proposed more. The lowest form at the site was taken, which needn't be the lowest in the cell. Where hops were searched, it then settled, step by step, into any lower minimum that it reaches with its electrons kept, either over less than 0.2 eV or, if that minimum is no hop away, by a way no higher than its lowest hop. Values are for the settled form unless they say otherwise. H was searched throughout one sphere, of radius 3.5 Å about an O, so its forms lie at different places. At +1 it's a hydroxyl. At −1 it was searched as H⁻ on metal, and separately as a hydroxyl beside two electrons that metals trap within 4.2 Å of the H, and a level takes the lower of those in each method unless it says otherwise. That second search mostly began by drawing two metals together as the O between them made way. It had no learned potential, hops or settling, so how fast its form arises is unknown, and charge 0 wasn't started from it. A formation energy has the Fermi level at the conduction edge, counts O from ½O₂ and H from ½H₂ at rest, and has Kumagai and Oba's correction for a charge's images. A level (q/q′) is the Fermi level at which those charges tie. Levels are counted from the same method's conduction edge in the perfect cell, with its atoms at rest, so a negative one is in the gap and a positive one in the band. A site that has no such form, as one that traps nothing, has no value. Two sites of a cell that give the same values, as where they lead to one form, count once. The methods share their sites, so they can agree on a difference that is only the sites' scatter, and the margin is only about one standard error of a difference. From each method's conduction edge, 29 levels lay on average 0.57 eV higher in r²SCAN than in the RPA with G₀W₀'s edge, and 0.40 higher in HSE06 (19 and 14% of G₀W₀'s gap). DD-PBE0's and HISS's differed from the RPA's by 2 and 5% of it (root mean squares), though their gaps are 17% wider. In a larger sample r²SCAN's offset from the RPA was about 60% greater in Ga₂O₃ than in In-rich films, and HSE06's 35% (from seven and eight levels), so both probably understate a fall in levels with Ga. Shallow forms may ionise in a larger cell, and are commonest in films with little Ga. We found no measured thermodynamic level or formation energy of this defect in an amorphous film, so those and their trends with composition are unchecked. r²SCAN and HSE06 make H a shallow donor in crystalline ZnO, In₂O₃ and β-Ga₂O₃, as H or muonium is observed to be, while DD-PBE0 and HISS put its (+1/−1) level 0.3 eV under β-Ga₂O₃'s conduction edge. In dense amorphous InGaZnO₄ each method makes the lowest H⁺ stabler than the lowest H⁻ up to the conduction edge, in all eight cells, and in HSE06 no neutral atom was stable at any of 58 sites, as measured carriers and muons imply. A hydroxyl beside two trapped electrons, which was searched after that check, is stabler than the cell's lowest H⁺ at the edge in one of them in DD-PBE0 and HISS, and in none in r²SCAN or HSE06. With no bar set, H⁻'s filled level there (at the 50 or so sites where it stood out from the valence band) was on average 27% shallower in HSE06 than a measured state that grows with H but may be OH's, and 3 to 6% deeper in HISS and DD-PBE0. Five of hydrogen's harmonic wavenumbers in crystalline ZnO and In₂O₃ were 5.3% from measured ones in r²SCAN (root mean square, with the stretches' anharmonicity taken out), which just misses our bar of 5%. HSE06's gap of amorphous InGaZnO₄ is 21% under measured ones, and DD-PBE0's and HISS's are 8 to 9% over."], "members": [{"member": "In:Ga:Zn = 1:2:0, cooled at 10 K/ps", "note": "Over 31 of 32 sites, with a standard error of about 0.04.", "r²SCAN": 0.9, "HSE06": 0.74, "DD-PBE0": 0.31, "HISS": 0.38, "HSE06, relaxed": 0.71}, {"member": "In:Ga:Zn = 1:2:1, cooled at 10 K/ps", "note": "Over 31 of 32 sites, with a standard error of about 0.05.", "r²SCAN": 0.84, "HSE06": 0.67, "DD-PBE0": 0.22, "HISS": 0.31, "HSE06, relaxed": 0.63}], "agreement": {"margin": 0.06, "all methods": {"on_each_member's_sign": {"agree": 2, "disagree": 0}, "on_each_pair's_order": {"agree": 0, "disagree": 0, "too_close_to_tell": 1}}, "HSE06 against r²SCAN": {"on_each_member's_sign": {"agree": 2, "disagree": 0}, "on_each_pair's_order": {"agree": 0, "disagree": 0, "too_close_to_tell": 1}, "mean_difference": -0.165, "mean_absolute_difference_as_percent_of_the_mean_size": 19.0, "mean_absolute_difference_in_changes_between_members_as_percent_of_their_mean_size": 16.7}, "DD-PBE0 against r²SCAN": {"on_each_member's_sign": {"agree": 2, "disagree": 0}, "on_each_pair's_order": {"agree": 0, "disagree": 0, "too_close_to_tell": 1}, "mean_difference": -0.605, "mean_absolute_difference_as_percent_of_the_mean_size": 69.5, "mean_absolute_difference_in_changes_between_members_as_percent_of_their_mean_size": 50.0}, "HISS against r²SCAN": {"on_each_member's_sign": {"agree": 2, "disagree": 0}, "on_each_pair's_order": {"agree": 0, "disagree": 0, "too_close_to_tell": 1}, "mean_difference": -0.525, "mean_absolute_difference_as_percent_of_the_mean_size": 60.3, "mean_absolute_difference_in_changes_between_members_as_percent_of_their_mean_size": 16.7}, "HSE06, relaxed against r²SCAN": {"on_each_member's_sign": {"agree": 2, "disagree": 0}, "on_each_pair's_order": {"agree": 0, "disagree": 0, "too_close_to_tell": 1}, "mean_difference": -0.2, "mean_absolute_difference_as_percent_of_the_mean_size": 23.0, "mean_absolute_difference_in_changes_between_members_as_percent_of_their_mean_size": 33.3}}}, {"quantity": "the mean over sites of the formation energy at charge −1 with H⁻ alone, in eV", "methods_and_checks": ["Plane-wave PAW DFT, in periodic amorphous cells of about 72 metal atoms that a learned potential quenched and r²SCAN relaxed. r²SCAN found the structures, and the hybrids are single points there. DD-PBE0 has 1/ε∞ of exact exchange, and HISS is a double range-separated hybrid. \"HSE06, relaxed\" is no single point, but has each structure converged again in HSE06. At each charge DFT relaxed starting structures about the site, and for a full shell that stayed there a learned potential proposed more. The lowest form at the site was taken, which needn't be the lowest in the cell. Where hops were searched, it then settled, step by step, into any lower minimum that it reaches with its electrons kept, either over less than 0.2 eV or, if that minimum is no hop away, by a way no higher than its lowest hop. Values are for the settled form unless they say otherwise. H was searched throughout one sphere, of radius 3.5 Å about an O, so its forms lie at different places. At +1 it's a hydroxyl. At −1 it was searched as H⁻ on metal, and separately as a hydroxyl beside two electrons that metals trap within 4.2 Å of the H, and a level takes the lower of those in each method unless it says otherwise. That second search mostly began by drawing two metals together as the O between them made way. It had no learned potential, hops or settling, so how fast its form arises is unknown, and charge 0 wasn't started from it. A formation energy has the Fermi level at the conduction edge, counts O from ½O₂ and H from ½H₂ at rest, and has Kumagai and Oba's correction for a charge's images. A level (q/q′) is the Fermi level at which those charges tie. Levels are counted from the same method's conduction edge in the perfect cell, with its atoms at rest, so a negative one is in the gap and a positive one in the band. A site that has no such form, as one that traps nothing, has no value. Two sites of a cell that give the same values, as where they lead to one form, count once. The methods share their sites, so they can agree on a difference that is only the sites' scatter, and the margin is only about one standard error of a difference. From each method's conduction edge, 29 levels lay on average 0.57 eV higher in r²SCAN than in the RPA with G₀W₀'s edge, and 0.40 higher in HSE06 (19 and 14% of G₀W₀'s gap). DD-PBE0's and HISS's differed from the RPA's by 2 and 5% of it (root mean squares), though their gaps are 17% wider. In a larger sample r²SCAN's offset from the RPA was about 60% greater in Ga₂O₃ than in In-rich films, and HSE06's 35% (from seven and eight levels), so both probably understate a fall in levels with Ga. Shallow forms may ionise in a larger cell, and are commonest in films with little Ga. We found no measured thermodynamic level or formation energy of this defect in an amorphous film, so those and their trends with composition are unchecked. r²SCAN and HSE06 make H a shallow donor in crystalline ZnO, In₂O₃ and β-Ga₂O₃, as H or muonium is observed to be, while DD-PBE0 and HISS put its (+1/−1) level 0.3 eV under β-Ga₂O₃'s conduction edge. In dense amorphous InGaZnO₄ each method makes the lowest H⁺ stabler than the lowest H⁻ up to the conduction edge, in all eight cells, and in HSE06 no neutral atom was stable at any of 58 sites, as measured carriers and muons imply. A hydroxyl beside two trapped electrons, which was searched after that check, is stabler than the cell's lowest H⁺ at the edge in one of them in DD-PBE0 and HISS, and in none in r²SCAN or HSE06. With no bar set, H⁻'s filled level there (at the 50 or so sites where it stood out from the valence band) was on average 27% shallower in HSE06 than a measured state that grows with H but may be OH's, and 3 to 6% deeper in HISS and DD-PBE0. Five of hydrogen's harmonic wavenumbers in crystalline ZnO and In₂O₃ were 5.3% from measured ones in r²SCAN (root mean square, with the stretches' anharmonicity taken out), which just misses our bar of 5%. HSE06's gap of amorphous InGaZnO₄ is 21% under measured ones, and DD-PBE0's and HISS's are 8 to 9% over."], "members": [{"member": "In:Ga:Zn = 1:2:0, cooled at 10 K/ps", "note": "Over 31 of 32 sites, with a standard error of about 0.05.", "r²SCAN": 1.11, "HSE06": 0.98, "DD-PBE0": 0.53, "HISS": 0.59, "HSE06, relaxed": 0.94}, {"member": "In:Ga:Zn = 1:2:1, cooled at 10 K/ps", "note": "Over 31 of 32 sites, with a standard error of about 0.07.", "r²SCAN": 0.99, "HSE06": 0.84, "DD-PBE0": 0.38, "HISS": 0.47, "HSE06, relaxed": 0.8}], "agreement": {"margin": 0.1, "all methods": {"on_each_member's_sign": {"agree": 2, "disagree": 0}, "on_each_pair's_order": {"agree": 1, "disagree": 0}}, "HSE06 against r²SCAN": {"on_each_member's_sign": {"agree": 2, "disagree": 0}, "on_each_pair's_order": {"agree": 1, "disagree": 0}, "mean_difference": -0.14, "mean_absolute_difference_as_percent_of_the_mean_size": 13.3, "mean_absolute_difference_in_changes_between_members_as_percent_of_their_mean_size": 16.7}, "DD-PBE0 against r²SCAN": {"on_each_member's_sign": {"agree": 2, "disagree": 0}, "on_each_pair's_order": {"agree": 1, "disagree": 0}, "mean_difference": -0.595, "mean_absolute_difference_as_percent_of_the_mean_size": 56.7, "mean_absolute_difference_in_changes_between_members_as_percent_of_their_mean_size": 25.0}, "HISS against r²SCAN": {"on_each_member's_sign": {"agree": 2, "disagree": 0}, "on_each_pair's_order": {"agree": 1, "disagree": 0}, "mean_difference": -0.52, "mean_absolute_difference_as_percent_of_the_mean_size": 49.5, "mean_absolute_difference_in_changes_between_members_as_percent_of_their_mean_size": 0.0}, "HSE06, relaxed against r²SCAN": {"on_each_member's_sign": {"agree": 2, "disagree": 0}, "on_each_pair's_order": {"agree": 1, "disagree": 0}, "mean_difference": -0.18, "mean_absolute_difference_as_percent_of_the_mean_size": 17.1, "mean_absolute_difference_in_changes_between_members_as_percent_of_their_mean_size": 16.7}}}, {"quantity": "the mean over sites of the energy at charge −1 of the hydroxyl beside trapped electrons, over H⁻'s, in eV", "methods_and_checks": ["Plane-wave PAW DFT, in periodic amorphous cells of about 72 metal atoms that a learned potential quenched and r²SCAN relaxed. r²SCAN found the structures, and the hybrids are single points there. DD-PBE0 has 1/ε∞ of exact exchange, and HISS is a double range-separated hybrid. \"HSE06, relaxed\" is no single point, but has each structure converged again in HSE06. At each charge DFT relaxed starting structures about the site, and for a full shell that stayed there a learned potential proposed more. The lowest form at the site was taken, which needn't be the lowest in the cell. Where hops were searched, it then settled, step by step, into any lower minimum that it reaches with its electrons kept, either over less than 0.2 eV or, if that minimum is no hop away, by a way no higher than its lowest hop. Values are for the settled form unless they say otherwise. H was searched throughout one sphere, of radius 3.5 Å about an O, so its forms lie at different places. At +1 it's a hydroxyl. At −1 it was searched as H⁻ on metal, and separately as a hydroxyl beside two electrons that metals trap within 4.2 Å of the H, and a level takes the lower of those in each method unless it says otherwise. That second search mostly began by drawing two metals together as the O between them made way. It had no learned potential, hops or settling, so how fast its form arises is unknown, and charge 0 wasn't started from it. A formation energy has the Fermi level at the conduction edge, counts O from ½O₂ and H from ½H₂ at rest, and has Kumagai and Oba's correction for a charge's images. A level (q/q′) is the Fermi level at which those charges tie. Levels are counted from the same method's conduction edge in the perfect cell, with its atoms at rest, so a negative one is in the gap and a positive one in the band. A site that has no such form, as one that traps nothing, has no value. Two sites of a cell that give the same values, as where they lead to one form, count once. The methods share their sites, so they can agree on a difference that is only the sites' scatter, and the margin is only about one standard error of a difference. From each method's conduction edge, 29 levels lay on average 0.57 eV higher in r²SCAN than in the RPA with G₀W₀'s edge, and 0.40 higher in HSE06 (19 and 14% of G₀W₀'s gap). DD-PBE0's and HISS's differed from the RPA's by 2 and 5% of it (root mean squares), though their gaps are 17% wider. In a larger sample r²SCAN's offset from the RPA was about 60% greater in Ga₂O₃ than in In-rich films, and HSE06's 35% (from seven and eight levels), so both probably understate a fall in levels with Ga. Shallow forms may ionise in a larger cell, and are commonest in films with little Ga. We found no measured thermodynamic level or formation energy of this defect in an amorphous film, so those and their trends with composition are unchecked. r²SCAN and HSE06 make H a shallow donor in crystalline ZnO, In₂O₃ and β-Ga₂O₃, as H or muonium is observed to be, while DD-PBE0 and HISS put its (+1/−1) level 0.3 eV under β-Ga₂O₃'s conduction edge. In dense amorphous InGaZnO₄ each method makes the lowest H⁺ stabler than the lowest H⁻ up to the conduction edge, in all eight cells, and in HSE06 no neutral atom was stable at any of 58 sites, as measured carriers and muons imply. A hydroxyl beside two trapped electrons, which was searched after that check, is stabler than the cell's lowest H⁺ at the edge in one of them in DD-PBE0 and HISS, and in none in r²SCAN or HSE06. With no bar set, H⁻'s filled level there (at the 50 or so sites where it stood out from the valence band) was on average 27% shallower in HSE06 than a measured state that grows with H but may be OH's, and 3 to 6% deeper in HISS and DD-PBE0. Five of hydrogen's harmonic wavenumbers in crystalline ZnO and In₂O₃ were 5.3% from measured ones in r²SCAN (root mean square, with the stretches' anharmonicity taken out), which just misses our bar of 5%. HSE06's gap of amorphous InGaZnO₄ is 21% under measured ones, and DD-PBE0's and HISS's are 8 to 9% over."], "members": [{"member": "In:Ga:Zn = 1:2:0, cooled at 10 K/ps", "note": "Over 31 of 32 sites, with a standard error of about 0.07. At 4 of those 31 sites it rests on a form that is shallow in r²SCAN, with a filled level over the conduction edge or within 0.3 eV of it, and half or more of such forms ionised in a larger cell.", "r²SCAN": -0.28, "HSE06": -0.36, "DD-PBE0": -0.33, "HISS": -0.23, "HSE06, relaxed": -0.36}, {"member": "In:Ga:Zn = 1:2:1, cooled at 10 K/ps", "note": "Over 32 of 32 sites, with a standard error of about 0.06. At 11 of those 32 sites it rests on a form that is shallow in r²SCAN, with a filled level over the conduction edge or within 0.3 eV of it, and half or more of such forms ionised in a larger cell.", "r²SCAN": -0.27, "HSE06": -0.32, "DD-PBE0": -0.28, "HISS": -0.17, "HSE06, relaxed": -0.32}], "agreement": {"margin": 0.1, "all methods": {"on_each_member's_sign": {"agree": 2, "disagree": 0}, "on_each_pair's_order": {"agree": 0, "disagree": 0, "too_close_to_tell": 1}}, "HSE06 against r²SCAN": {"on_each_member's_sign": {"agree": 2, "disagree": 0}, "on_each_pair's_order": {"agree": 0, "disagree": 0, "too_close_to_tell": 1}, "mean_difference": -0.065, "mean_absolute_difference_as_percent_of_the_mean_size": 23.6, "mean_absolute_difference_in_changes_between_members_as_percent_of_their_mean_size": null}, "DD-PBE0 against r²SCAN": {"on_each_member's_sign": {"agree": 2, "disagree": 0}, "on_each_pair's_order": {"agree": 0, "disagree": 0, "too_close_to_tell": 1}, "mean_difference": -0.03, "mean_absolute_difference_as_percent_of_the_mean_size": 10.9, "mean_absolute_difference_in_changes_between_members_as_percent_of_their_mean_size": null}, "HISS against r²SCAN": {"on_each_member's_sign": {"agree": 2, "disagree": 0}, "on_each_pair's_order": {"agree": 0, "disagree": 0, "too_close_to_tell": 1}, "mean_difference": 0.075, "mean_absolute_difference_as_percent_of_the_mean_size": 27.3, "mean_absolute_difference_in_changes_between_members_as_percent_of_their_mean_size": null}, "HSE06, relaxed against r²SCAN": {"on_each_member's_sign": {"agree": 2, "disagree": 0}, "on_each_pair's_order": {"agree": 0, "disagree": 0, "too_close_to_tell": 1}, "mean_difference": -0.065, "mean_absolute_difference_as_percent_of_the_mean_size": 23.6, "mean_absolute_difference_in_changes_between_members_as_percent_of_their_mean_size": null}}}, {"quantity": "the mean over sites of the barrier of the lowest hop found at charge +1 (the proton moves to another O), in eV", "methods_and_checks": ["Plane-wave PAW DFT, in periodic amorphous cells of about 72 metal atoms that a learned potential quenched and r²SCAN relaxed. r²SCAN found the structures, and the hybrids are single points there. DD-PBE0 has 1/ε∞ of exact exchange, and HISS is a double range-separated hybrid. \"HSE06, relaxed\" is no single point, but has each structure converged again in HSE06. At each charge DFT relaxed starting structures about the site, and for a full shell that stayed there a learned potential proposed more. The lowest form at the site was taken, which needn't be the lowest in the cell. Where hops were searched, it then settled, step by step, into any lower minimum that it reaches with its electrons kept, either over less than 0.2 eV or, if that minimum is no hop away, by a way no higher than its lowest hop. Values are for the settled form unless they say otherwise. H was searched throughout one sphere, of radius 3.5 Å about an O, so its forms lie at different places. At +1 it's a hydroxyl. At −1 it was searched as H⁻ on metal, and separately as a hydroxyl beside two electrons that metals trap within 4.2 Å of the H, and a level takes the lower of those in each method unless it says otherwise. That second search mostly began by drawing two metals together as the O between them made way. It had no learned potential, hops or settling, so how fast its form arises is unknown, and charge 0 wasn't started from it. A hop moves an O or H by over 1.5 Å to another site, or changes what an H is bonded to. It keeps any trapped electrons at every minimum and saddle on its way, and in r²SCAN has a barrier back of at least 0.15 eV. Its barrier is r²SCAN's highest saddle over the start, with no zero-point energy or correction for images. Where it has several, those within 0.1 eV of that one were tested too, and some lower ones, as where its prefactor is large. Its rate adds the waiting time over any of them that lengthens the wait by a quarter or more in some method. An untested one may still be the slowest. A rate is along that one way, and counts no time in any minimum but the start. A hop's end may fall further. A single hop may be undone, so these aren't the activation energies of diffusion. A hop is a site's lowest of its sort in r²SCAN, even where the defect would sooner ionise. A site has no value where none of that sort was converged, and may have none where its search suggests a lower one, so those that have one needn't be typical. Nor has it one in a method in which the hop is shallow, with a filled level at its start or a counted saddle over the conduction edge or within 0.3 eV of it. Two sites of a cell that give the same values, as where they lead to one form, count once. The methods share their sites, so they can agree on a difference that is only the sites' scatter, and the margin is only about one standard error of a difference. Against the RPA at the same structures, 36 barriers of defects with H were on average 12% lower in r²SCAN, and 7 to 8% in HSE06 and DD-PBE0, while HISS's scattered by 12%. For 24 of bare vacancies, the root mean square difference was 5% in HSE06 and DD-PBE0, 10% in r²SCAN and 14% in HISS. Converged again in cells eight times as large, in r²SCAN at the lower cutoff, 61 barriers moved by 0.10 eV (root mean square; 12% of their mean), and most where the defect rearranges the film widely. Nine more had saddles whose filled level lay over r²SCAN's conduction edge or within 0.3 eV of it, and at least four of those ionised. Even with their electrons kept at the defect, the nine fell by 25% on average (17% in HSE06 at those structures), and two by over 75%. We found no measurement of single hops in a film, or of H⁻'s, so only H⁺'s long-range diffusion was tested. For H⁺ in crystalline In₂O₃, HSE06's diffusivity at 450 °C was 6 times the measured one, within our bar of 30 times, but its activation energy was 44% (0.21 eV) too high, which misses our bar of 25%. In amorphous InGaZnO₄, HSE06's diffusivity (a geometric mean of eight cells) was off from four measured ones by a factor of 12 (from the logarithms' root mean square), within the bar of 30, being about 12 times too low at 100 °C and 19 times too high at 400. Its activation energy was 54% (0.44 eV) over the slope through those four, which misses the bar of 25%, and the other methods' were 46 to 68% over. The search was widened after the first comparison, in which HSE06 had a factor of 14 and 61%. The four are from one study, by way of a later paper's figure, of films rich in H whose ratio we took to be 1:1:1, and don't lie on one line: deuterium's slope up to 200 °C is 0.89 eV, and H's from 300 °C is 1.29. In crystalline ZnO, where we set no bar as measured slopes disagree, HSE06's diffusivity at 300 °C was about 85 times two measured ones, which traps may lower. Models of films' anneals and transistors' drift that were built on like calculations have missed their tests against measurements."], "members": [{"member": "In:Ga:Zn = 1:2:0, cooled at 10 K/ps", "note": "Over 24 of 32 sites, with a standard error of about 0.08.", "r²SCAN": 0.74, "HSE06": 0.77, "DD-PBE0": 0.79, "HISS": 0.86, "HSE06, relaxed": 0.78}, {"member": "In:Ga:Zn = 1:2:1, cooled at 10 K/ps", "note": "Over 29 of 32 sites, with a standard error of about 0.05.", "r²SCAN": 0.72, "HSE06": 0.74, "DD-PBE0": 0.75, "HISS": 0.8, "HSE06, relaxed": 0.74}], "agreement": {"margin": 0.11, "all methods": {"on_each_member's_sign": {"agree": 2, "disagree": 0}, "on_each_pair's_order": {"agree": 0, "disagree": 0, "too_close_to_tell": 1}}, "HSE06 against r²SCAN": {"on_each_member's_sign": {"agree": 2, "disagree": 0}, "on_each_pair's_order": {"agree": 0, "disagree": 0, "too_close_to_tell": 1}, "mean_difference": 0.025, "mean_absolute_difference_as_percent_of_the_mean_size": 3.4, "mean_absolute_difference_in_changes_between_members_as_percent_of_their_mean_size": null}, "DD-PBE0 against r²SCAN": {"on_each_member's_sign": {"agree": 2, "disagree": 0}, "on_each_pair's_order": {"agree": 0, "disagree": 0, "too_close_to_tell": 1}, "mean_difference": 0.04, "mean_absolute_difference_as_percent_of_the_mean_size": 5.5, "mean_absolute_difference_in_changes_between_members_as_percent_of_their_mean_size": null}, "HISS against r²SCAN": {"on_each_member's_sign": {"agree": 2, "disagree": 0}, "on_each_pair's_order": {"agree": 0, "disagree": 0, "too_close_to_tell": 1}, "mean_difference": 0.1, "mean_absolute_difference_as_percent_of_the_mean_size": 13.7, "mean_absolute_difference_in_changes_between_members_as_percent_of_their_mean_size": null}, "HSE06, relaxed against r²SCAN": {"on_each_member's_sign": {"agree": 2, "disagree": 0}, "on_each_pair's_order": {"agree": 0, "disagree": 0, "too_close_to_tell": 1}, "mean_difference": 0.03, "mean_absolute_difference_as_percent_of_the_mean_size": 4.1, "mean_absolute_difference_in_changes_between_members_as_percent_of_their_mean_size": null}}}, {"quantity": "the mean over sites of log10 of the rate per second of the lowest hop found at charge +1 (the proton moves to another O), at 400 °C", "methods_and_checks": ["Plane-wave PAW DFT, in periodic amorphous cells of about 72 metal atoms that a learned potential quenched and r²SCAN relaxed. r²SCAN found the structures, and the hybrids are single points there. DD-PBE0 has 1/ε∞ of exact exchange, and HISS is a double range-separated hybrid. \"HSE06, relaxed\" is no single point, but has each structure converged again in HSE06. At each charge DFT relaxed starting structures about the site, and for a full shell that stayed there a learned potential proposed more. The lowest form at the site was taken, which needn't be the lowest in the cell. Where hops were searched, it then settled, step by step, into any lower minimum that it reaches with its electrons kept, either over less than 0.2 eV or, if that minimum is no hop away, by a way no higher than its lowest hop. Values are for the settled form unless they say otherwise. H was searched throughout one sphere, of radius 3.5 Å about an O, so its forms lie at different places. At +1 it's a hydroxyl. At −1 it was searched as H⁻ on metal, and separately as a hydroxyl beside two electrons that metals trap within 4.2 Å of the H, and a level takes the lower of those in each method unless it says otherwise. That second search mostly began by drawing two metals together as the O between them made way. It had no learned potential, hops or settling, so how fast its form arises is unknown, and charge 0 wasn't started from it. A hop moves an O or H by over 1.5 Å to another site, or changes what an H is bonded to. It keeps any trapped electrons at every minimum and saddle on its way, and in r²SCAN has a barrier back of at least 0.15 eV. Its barrier is r²SCAN's highest saddle over the start, with no zero-point energy or correction for images. Where it has several, those within 0.1 eV of that one were tested too, and some lower ones, as where its prefactor is large. Its rate adds the waiting time over any of them that lengthens the wait by a quarter or more in some method. An untested one may still be the slowest. A rate is along that one way, and counts no time in any minimum but the start. A hop's end may fall further. A single hop may be undone, so these aren't the activation energies of diffusion. A hop is a site's lowest of its sort in r²SCAN, even where the defect would sooner ionise. A site has no value where none of that sort was converged, and may have none where its search suggests a lower one, so those that have one needn't be typical. Nor has it one in a method in which the hop is shallow, with a filled level at its start or a counted saddle over the conduction edge or within 0.3 eV of it. Rates are from harmonic transition-state theory with quantum modes and no thermal expansion, times Skodje and Truhlar's tunnelling factor for a parabolic barrier. A prefactor is one saddle's rate divided by exp(−barrier/kT), so it includes the zero-point energy, which the barrier leaves out. Every method's rate has r²SCAN's prefactor, in which any other mode within 15 cm⁻¹ of zero counts as 15. Two sites of a cell that give the same values, as where they lead to one form, count once. The methods share their sites, so they can agree on a difference that is only the sites' scatter, and the margin is only about one standard error of a difference. Against the RPA at the same structures, 36 barriers of defects with H were on average 12% lower in r²SCAN, and 7 to 8% in HSE06 and DD-PBE0, while HISS's scattered by 12%. For 24 of bare vacancies, the root mean square difference was 5% in HSE06 and DD-PBE0, 10% in r²SCAN and 14% in HISS. Converged again in cells eight times as large, in r²SCAN at the lower cutoff, 61 barriers moved by 0.10 eV (root mean square; 12% of their mean), and most where the defect rearranges the film widely. Nine more had saddles whose filled level lay over r²SCAN's conduction edge or within 0.3 eV of it, and at least four of those ionised. Even with their electrons kept at the defect, the nine fell by 25% on average (17% in HSE06 at those structures), and two by over 75%. We found no measurement of single hops in a film, or of H⁻'s, so only H⁺'s long-range diffusion was tested. For H⁺ in crystalline In₂O₃, HSE06's diffusivity at 450 °C was 6 times the measured one, within our bar of 30 times, but its activation energy was 44% (0.21 eV) too high, which misses our bar of 25%. In amorphous InGaZnO₄, HSE06's diffusivity (a geometric mean of eight cells) was off from four measured ones by a factor of 12 (from the logarithms' root mean square), within the bar of 30, being about 12 times too low at 100 °C and 19 times too high at 400. Its activation energy was 54% (0.44 eV) over the slope through those four, which misses the bar of 25%, and the other methods' were 46 to 68% over. The search was widened after the first comparison, in which HSE06 had a factor of 14 and 61%. The four are from one study, by way of a later paper's figure, of films rich in H whose ratio we took to be 1:1:1, and don't lie on one line: deuterium's slope up to 200 °C is 0.89 eV, and H's from 300 °C is 1.29. In crystalline ZnO, where we set no bar as measured slopes disagree, HSE06's diffusivity at 300 °C was about 85 times two measured ones, which traps may lower. Models of films' anneals and transistors' drift that were built on like calculations have missed their tests against measurements."], "members": [{"member": "In:Ga:Zn = 1:2:0, cooled at 10 K/ps", "note": "Over 24 of 32 sites, with a standard error of about 0.55. At 1 of the 32 sites the hop is too fast for the theory in some method, and the mean takes its formula's rate all the same, up to kT/h.", "r²SCAN": 8.1, "HSE06": 7.8, "DD-PBE0": 7.7, "HISS": 7.2, "HSE06, relaxed": 7.8}, {"member": "In:Ga:Zn = 1:2:1, cooled at 10 K/ps", "note": "Over 29 of 32 sites, with a standard error of about 0.35. At 1 of the 32 sites the hop is too fast for the theory in some method, and the mean takes its formula's rate all the same, up to kT/h.", "r²SCAN": 8.1, "HSE06": 8.0, "DD-PBE0": 7.9, "HISS": 7.6, "HSE06, relaxed": 8.0}], "agreement": {"margin": 0.77, "all methods": {"on_each_member's_sign": {"agree": 2, "disagree": 0}, "on_each_pair's_order": {"agree": 0, "disagree": 0, "too_close_to_tell": 1}}, "HSE06 against r²SCAN": {"on_each_member's_sign": {"agree": 2, "disagree": 0}, "on_each_pair's_order": {"agree": 0, "disagree": 0, "too_close_to_tell": 1}, "mean_difference": -0.2, "mean_absolute_difference_as_percent_of_the_mean_size": 2.5, "mean_absolute_difference_in_changes_between_members_as_percent_of_their_mean_size": null}, "DD-PBE0 against r²SCAN": {"on_each_member's_sign": {"agree": 2, "disagree": 0}, "on_each_pair's_order": {"agree": 0, "disagree": 0, "too_close_to_tell": 1}, "mean_difference": -0.3, "mean_absolute_difference_as_percent_of_the_mean_size": 3.7, "mean_absolute_difference_in_changes_between_members_as_percent_of_their_mean_size": null}, "HISS against r²SCAN": {"on_each_member's_sign": {"agree": 2, "disagree": 0}, "on_each_pair's_order": {"agree": 0, "disagree": 0, "too_close_to_tell": 1}, "mean_difference": -0.7, "mean_absolute_difference_as_percent_of_the_mean_size": 8.6, "mean_absolute_difference_in_changes_between_members_as_percent_of_their_mean_size": null}, "HSE06, relaxed against r²SCAN": {"on_each_member's_sign": {"agree": 2, "disagree": 0}, "on_each_pair's_order": {"agree": 0, "disagree": 0, "too_close_to_tell": 1}, "mean_difference": -0.2, "mean_absolute_difference_as_percent_of_the_mean_size": 2.5, "mean_absolute_difference_in_changes_between_members_as_percent_of_their_mean_size": null}}}, {"quantity": "the mean over sites of the barrier of the lowest hop found at charge −1 (H moves among the metals), in eV", "methods_and_checks": ["Plane-wave PAW DFT, in periodic amorphous cells of about 72 metal atoms that a learned potential quenched and r²SCAN relaxed. r²SCAN found the structures, and the hybrids are single points there. DD-PBE0 has 1/ε∞ of exact exchange, and HISS is a double range-separated hybrid. \"HSE06, relaxed\" is no single point, but has each structure converged again in HSE06. At each charge DFT relaxed starting structures about the site, and for a full shell that stayed there a learned potential proposed more. The lowest form at the site was taken, which needn't be the lowest in the cell. Where hops were searched, it then settled, step by step, into any lower minimum that it reaches with its electrons kept, either over less than 0.2 eV or, if that minimum is no hop away, by a way no higher than its lowest hop. Values are for the settled form unless they say otherwise. H was searched throughout one sphere, of radius 3.5 Å about an O, so its forms lie at different places. At +1 it's a hydroxyl. At −1 it was searched as H⁻ on metal, and separately as a hydroxyl beside two electrons that metals trap within 4.2 Å of the H, and a level takes the lower of those in each method unless it says otherwise. That second search mostly began by drawing two metals together as the O between them made way. It had no learned potential, hops or settling, so how fast its form arises is unknown, and charge 0 wasn't started from it. A hop moves an O or H by over 1.5 Å to another site, or changes what an H is bonded to. It keeps any trapped electrons at every minimum and saddle on its way, and in r²SCAN has a barrier back of at least 0.15 eV. Its barrier is r²SCAN's highest saddle over the start, with no zero-point energy or correction for images. Where it has several, those within 0.1 eV of that one were tested too, and some lower ones, as where its prefactor is large. Its rate adds the waiting time over any of them that lengthens the wait by a quarter or more in some method. An untested one may still be the slowest. A rate is along that one way, and counts no time in any minimum but the start. A hop's end may fall further. A single hop may be undone, so these aren't the activation energies of diffusion. A hop is a site's lowest of its sort in r²SCAN, even where the defect would sooner ionise. A site has no value where none of that sort was converged, and may have none where its search suggests a lower one, so those that have one needn't be typical. Nor has it one in a method in which the hop is shallow, with a filled level at its start or a counted saddle over the conduction edge or within 0.3 eV of it. Two sites of a cell that give the same values, as where they lead to one form, count once. The methods share their sites, so they can agree on a difference that is only the sites' scatter, and the margin is only about one standard error of a difference. Against the RPA at the same structures, 36 barriers of defects with H were on average 12% lower in r²SCAN, and 7 to 8% in HSE06 and DD-PBE0, while HISS's scattered by 12%. For 24 of bare vacancies, the root mean square difference was 5% in HSE06 and DD-PBE0, 10% in r²SCAN and 14% in HISS. Converged again in cells eight times as large, in r²SCAN at the lower cutoff, 61 barriers moved by 0.10 eV (root mean square; 12% of their mean), and most where the defect rearranges the film widely. Nine more had saddles whose filled level lay over r²SCAN's conduction edge or within 0.3 eV of it, and at least four of those ionised. Even with their electrons kept at the defect, the nine fell by 25% on average (17% in HSE06 at those structures), and two by over 75%. We found no measurement of single hops in a film, or of H⁻'s, so only H⁺'s long-range diffusion was tested. For H⁺ in crystalline In₂O₃, HSE06's diffusivity at 450 °C was 6 times the measured one, within our bar of 30 times, but its activation energy was 44% (0.21 eV) too high, which misses our bar of 25%. In amorphous InGaZnO₄, HSE06's diffusivity (a geometric mean of eight cells) was off from four measured ones by a factor of 12 (from the logarithms' root mean square), within the bar of 30, being about 12 times too low at 100 °C and 19 times too high at 400. Its activation energy was 54% (0.44 eV) over the slope through those four, which misses the bar of 25%, and the other methods' were 46 to 68% over. The search was widened after the first comparison, in which HSE06 had a factor of 14 and 61%. The four are from one study, by way of a later paper's figure, of films rich in H whose ratio we took to be 1:1:1, and don't lie on one line: deuterium's slope up to 200 °C is 0.89 eV, and H's from 300 °C is 1.29. In crystalline ZnO, where we set no bar as measured slopes disagree, HSE06's diffusivity at 300 °C was about 85 times two measured ones, which traps may lower. Models of films' anneals and transistors' drift that were built on like calculations have missed their tests against measurements."], "members": [{"member": "In:Ga:Zn = 1:2:0, cooled at 10 K/ps", "note": "Over 30 of 32 sites, with a standard error of about 0.07. In r²SCAN the defect would probably ionise first at 3 of them.", "r²SCAN": 0.89, "HSE06": 0.89, "DD-PBE0": 0.9, "HISS": 0.96, "HSE06, relaxed": 0.9}, {"member": "In:Ga:Zn = 1:2:1, cooled at 10 K/ps", "note": "Over 27 of 32 sites, with a standard error of about 0.09. In r²SCAN the defect would probably ionise first at 2 of them.", "r²SCAN": 0.84, "HSE06": 0.86, "DD-PBE0": 0.88, "HISS": 0.94, "HSE06, relaxed": 0.86}], "agreement": {"margin": 0.12, "all methods": {"on_each_member's_sign": {"agree": 2, "disagree": 0}, "on_each_pair's_order": {"agree": 0, "disagree": 0, "too_close_to_tell": 1}}, "HSE06 against r²SCAN": {"on_each_member's_sign": {"agree": 2, "disagree": 0}, "on_each_pair's_order": {"agree": 0, "disagree": 0, "too_close_to_tell": 1}, "mean_difference": 0.01, "mean_absolute_difference_as_percent_of_the_mean_size": 1.2, "mean_absolute_difference_in_changes_between_members_as_percent_of_their_mean_size": null}, "DD-PBE0 against r²SCAN": {"on_each_member's_sign": {"agree": 2, "disagree": 0}, "on_each_pair's_order": {"agree": 0, "disagree": 0, "too_close_to_tell": 1}, "mean_difference": 0.025, "mean_absolute_difference_as_percent_of_the_mean_size": 2.9, "mean_absolute_difference_in_changes_between_members_as_percent_of_their_mean_size": null}, "HISS against r²SCAN": {"on_each_member's_sign": {"agree": 2, "disagree": 0}, "on_each_pair's_order": {"agree": 0, "disagree": 0, "too_close_to_tell": 1}, "mean_difference": 0.085, "mean_absolute_difference_as_percent_of_the_mean_size": 9.8, "mean_absolute_difference_in_changes_between_members_as_percent_of_their_mean_size": null}, "HSE06, relaxed against r²SCAN": {"on_each_member's_sign": {"agree": 2, "disagree": 0}, "on_each_pair's_order": {"agree": 0, "disagree": 0, "too_close_to_tell": 1}, "mean_difference": 0.015, "mean_absolute_difference_as_percent_of_the_mean_size": 1.7, "mean_absolute_difference_in_changes_between_members_as_percent_of_their_mean_size": null}}}, {"quantity": "the mean over sites of log10 of the rate per second of the lowest hop found at charge −1 (H moves among the metals), at 400 °C", "methods_and_checks": ["Plane-wave PAW DFT, in periodic amorphous cells of about 72 metal atoms that a learned potential quenched and r²SCAN relaxed. r²SCAN found the structures, and the hybrids are single points there. DD-PBE0 has 1/ε∞ of exact exchange, and HISS is a double range-separated hybrid. \"HSE06, relaxed\" is no single point, but has each structure converged again in HSE06. At each charge DFT relaxed starting structures about the site, and for a full shell that stayed there a learned potential proposed more. The lowest form at the site was taken, which needn't be the lowest in the cell. Where hops were searched, it then settled, step by step, into any lower minimum that it reaches with its electrons kept, either over less than 0.2 eV or, if that minimum is no hop away, by a way no higher than its lowest hop. Values are for the settled form unless they say otherwise. H was searched throughout one sphere, of radius 3.5 Å about an O, so its forms lie at different places. At +1 it's a hydroxyl. At −1 it was searched as H⁻ on metal, and separately as a hydroxyl beside two electrons that metals trap within 4.2 Å of the H, and a level takes the lower of those in each method unless it says otherwise. That second search mostly began by drawing two metals together as the O between them made way. It had no learned potential, hops or settling, so how fast its form arises is unknown, and charge 0 wasn't started from it. A hop moves an O or H by over 1.5 Å to another site, or changes what an H is bonded to. It keeps any trapped electrons at every minimum and saddle on its way, and in r²SCAN has a barrier back of at least 0.15 eV. Its barrier is r²SCAN's highest saddle over the start, with no zero-point energy or correction for images. Where it has several, those within 0.1 eV of that one were tested too, and some lower ones, as where its prefactor is large. Its rate adds the waiting time over any of them that lengthens the wait by a quarter or more in some method. An untested one may still be the slowest. A rate is along that one way, and counts no time in any minimum but the start. A hop's end may fall further. A single hop may be undone, so these aren't the activation energies of diffusion. A hop is a site's lowest of its sort in r²SCAN, even where the defect would sooner ionise. A site has no value where none of that sort was converged, and may have none where its search suggests a lower one, so those that have one needn't be typical. Nor has it one in a method in which the hop is shallow, with a filled level at its start or a counted saddle over the conduction edge or within 0.3 eV of it. Rates are from harmonic transition-state theory with quantum modes and no thermal expansion, times Skodje and Truhlar's tunnelling factor for a parabolic barrier. A prefactor is one saddle's rate divided by exp(−barrier/kT), so it includes the zero-point energy, which the barrier leaves out. Every method's rate has r²SCAN's prefactor, in which any other mode within 15 cm⁻¹ of zero counts as 15. Two sites of a cell that give the same values, as where they lead to one form, count once. The methods share their sites, so they can agree on a difference that is only the sites' scatter, and the margin is only about one standard error of a difference. Against the RPA at the same structures, 36 barriers of defects with H were on average 12% lower in r²SCAN, and 7 to 8% in HSE06 and DD-PBE0, while HISS's scattered by 12%. For 24 of bare vacancies, the root mean square difference was 5% in HSE06 and DD-PBE0, 10% in r²SCAN and 14% in HISS. Converged again in cells eight times as large, in r²SCAN at the lower cutoff, 61 barriers moved by 0.10 eV (root mean square; 12% of their mean), and most where the defect rearranges the film widely. Nine more had saddles whose filled level lay over r²SCAN's conduction edge or within 0.3 eV of it, and at least four of those ionised. Even with their electrons kept at the defect, the nine fell by 25% on average (17% in HSE06 at those structures), and two by over 75%. We found no measurement of single hops in a film, or of H⁻'s, so only H⁺'s long-range diffusion was tested. For H⁺ in crystalline In₂O₃, HSE06's diffusivity at 450 °C was 6 times the measured one, within our bar of 30 times, but its activation energy was 44% (0.21 eV) too high, which misses our bar of 25%. In amorphous InGaZnO₄, HSE06's diffusivity (a geometric mean of eight cells) was off from four measured ones by a factor of 12 (from the logarithms' root mean square), within the bar of 30, being about 12 times too low at 100 °C and 19 times too high at 400. Its activation energy was 54% (0.44 eV) over the slope through those four, which misses the bar of 25%, and the other methods' were 46 to 68% over. The search was widened after the first comparison, in which HSE06 had a factor of 14 and 61%. The four are from one study, by way of a later paper's figure, of films rich in H whose ratio we took to be 1:1:1, and don't lie on one line: deuterium's slope up to 200 °C is 0.89 eV, and H's from 300 °C is 1.29. In crystalline ZnO, where we set no bar as measured slopes disagree, HSE06's diffusivity at 300 °C was about 85 times two measured ones, which traps may lower. Models of films' anneals and transistors' drift that were built on like calculations have missed their tests against measurements."], "members": [{"member": "In:Ga:Zn = 1:2:0, cooled at 10 K/ps", "note": "Over 30 of 32 sites, with a standard error of about 0.49. In r²SCAN the defect would probably ionise first at 3 of them. At 1 of the 32 sites the hop is too fast for the theory in some method, and the mean takes its formula's rate all the same, up to kT/h.", "r²SCAN": 6.3, "HSE06": 6.3, "DD-PBE0": 6.2, "HISS": 5.8, "HSE06, relaxed": 6.3}, {"member": "In:Ga:Zn = 1:2:1, cooled at 10 K/ps", "note": "Over 28 of 32 sites, with a standard error of about 0.60. In r²SCAN the defect would probably ionise first at 2 of them.", "r²SCAN": 6.9, "HSE06": 6.8, "DD-PBE0": 6.6, "HISS": 6.2, "HSE06, relaxed": 6.8}], "agreement": {"margin": 0.86, "all methods": {"on_each_member's_sign": {"agree": 2, "disagree": 0}, "on_each_pair's_order": {"agree": 0, "disagree": 0, "too_close_to_tell": 1}}, "HSE06 against r²SCAN": {"on_each_member's_sign": {"agree": 2, "disagree": 0}, "on_each_pair's_order": {"agree": 0, "disagree": 0, "too_close_to_tell": 1}, "mean_difference": -0.05, "mean_absolute_difference_as_percent_of_the_mean_size": 0.8, "mean_absolute_difference_in_changes_between_members_as_percent_of_their_mean_size": null}, "DD-PBE0 against r²SCAN": {"on_each_member's_sign": {"agree": 2, "disagree": 0}, "on_each_pair's_order": {"agree": 0, "disagree": 0, "too_close_to_tell": 1}, "mean_difference": -0.2, "mean_absolute_difference_as_percent_of_the_mean_size": 3.0, "mean_absolute_difference_in_changes_between_members_as_percent_of_their_mean_size": null}, "HISS against r²SCAN": {"on_each_member's_sign": {"agree": 2, "disagree": 0}, "on_each_pair's_order": {"agree": 0, "disagree": 0, "too_close_to_tell": 1}, "mean_difference": -0.6, "mean_absolute_difference_as_percent_of_the_mean_size": 9.1, "mean_absolute_difference_in_changes_between_members_as_percent_of_their_mean_size": null}, "HSE06, relaxed against r²SCAN": {"on_each_member's_sign": {"agree": 2, "disagree": 0}, "on_each_pair's_order": {"agree": 0, "disagree": 0, "too_close_to_tell": 1}, "mean_difference": -0.05, "mean_absolute_difference_as_percent_of_the_mean_size": 0.8, "mean_absolute_difference_in_changes_between_members_as_percent_of_their_mean_size": null}}}, {"quantity": "the mean over sites of the barrier of the lowest hop found at charge −1 (from H on metal to a hydroxyl), in eV", "methods_and_checks": ["Plane-wave PAW DFT, in periodic amorphous cells of about 72 metal atoms that a learned potential quenched and r²SCAN relaxed. r²SCAN found the structures, and the hybrids are single points there. DD-PBE0 has 1/ε∞ of exact exchange, and HISS is a double range-separated hybrid. \"HSE06, relaxed\" is no single point, but has each structure converged again in HSE06. At each charge DFT relaxed starting structures about the site, and for a full shell that stayed there a learned potential proposed more. The lowest form at the site was taken, which needn't be the lowest in the cell. Where hops were searched, it then settled, step by step, into any lower minimum that it reaches with its electrons kept, either over less than 0.2 eV or, if that minimum is no hop away, by a way no higher than its lowest hop. Values are for the settled form unless they say otherwise. H was searched throughout one sphere, of radius 3.5 Å about an O, so its forms lie at different places. At +1 it's a hydroxyl. At −1 it was searched as H⁻ on metal, and separately as a hydroxyl beside two electrons that metals trap within 4.2 Å of the H, and a level takes the lower of those in each method unless it says otherwise. That second search mostly began by drawing two metals together as the O between them made way. It had no learned potential, hops or settling, so how fast its form arises is unknown, and charge 0 wasn't started from it. A hop moves an O or H by over 1.5 Å to another site, or changes what an H is bonded to. It keeps any trapped electrons at every minimum and saddle on its way, and in r²SCAN has a barrier back of at least 0.15 eV. Its barrier is r²SCAN's highest saddle over the start, with no zero-point energy or correction for images. Where it has several, those within 0.1 eV of that one were tested too, and some lower ones, as where its prefactor is large. Its rate adds the waiting time over any of them that lengthens the wait by a quarter or more in some method. An untested one may still be the slowest. A rate is along that one way, and counts no time in any minimum but the start. A hop's end may fall further. A single hop may be undone, so these aren't the activation energies of diffusion. A hop is a site's lowest of its sort in r²SCAN, even where the defect would sooner ionise. A site has no value where none of that sort was converged, and may have none where its search suggests a lower one, so those that have one needn't be typical. Nor has it one in a method in which the hop is shallow, with a filled level at its start or a counted saddle over the conduction edge or within 0.3 eV of it. Two sites of a cell that give the same values, as where they lead to one form, count once. The methods share their sites, so they can agree on a difference that is only the sites' scatter, and the margin is only about one standard error of a difference. Against the RPA at the same structures, 36 barriers of defects with H were on average 12% lower in r²SCAN, and 7 to 8% in HSE06 and DD-PBE0, while HISS's scattered by 12%. For 24 of bare vacancies, the root mean square difference was 5% in HSE06 and DD-PBE0, 10% in r²SCAN and 14% in HISS. Converged again in cells eight times as large, in r²SCAN at the lower cutoff, 61 barriers moved by 0.10 eV (root mean square; 12% of their mean), and most where the defect rearranges the film widely. Nine more had saddles whose filled level lay over r²SCAN's conduction edge or within 0.3 eV of it, and at least four of those ionised. Even with their electrons kept at the defect, the nine fell by 25% on average (17% in HSE06 at those structures), and two by over 75%. We found no measurement of single hops in a film, or of H⁻'s, so only H⁺'s long-range diffusion was tested. For H⁺ in crystalline In₂O₃, HSE06's diffusivity at 450 °C was 6 times the measured one, within our bar of 30 times, but its activation energy was 44% (0.21 eV) too high, which misses our bar of 25%. In amorphous InGaZnO₄, HSE06's diffusivity (a geometric mean of eight cells) was off from four measured ones by a factor of 12 (from the logarithms' root mean square), within the bar of 30, being about 12 times too low at 100 °C and 19 times too high at 400. Its activation energy was 54% (0.44 eV) over the slope through those four, which misses the bar of 25%, and the other methods' were 46 to 68% over. The search was widened after the first comparison, in which HSE06 had a factor of 14 and 61%. The four are from one study, by way of a later paper's figure, of films rich in H whose ratio we took to be 1:1:1, and don't lie on one line: deuterium's slope up to 200 °C is 0.89 eV, and H's from 300 °C is 1.29. In crystalline ZnO, where we set no bar as measured slopes disagree, HSE06's diffusivity at 300 °C was about 85 times two measured ones, which traps may lower. Models of films' anneals and transistors' drift that were built on like calculations have missed their tests against measurements."], "members": [{"member": "In:Ga:Zn = 1:2:0, cooled at 10 K/ps", "note": "Over 18 of 32 sites, with a standard error of about 0.11. In r²SCAN the defect would probably ionise first at 1 of them, and the hop is shallow at 9 of them, where a larger cell would probably lower its barrier.", "HSE06": 1.29, "DD-PBE0": 1.33, "HISS": 1.45, "HSE06, relaxed": 1.29}, {"member": "In:Ga:Zn = 1:2:1, cooled at 10 K/ps", "note": "Over 14 of 32 sites, with a standard error of about 0.09. In r²SCAN the defect would probably ionise first at 1 of them, and the hop is shallow at 5 of them, where a larger cell would probably lower its barrier.", "HSE06": 1.19, "DD-PBE0": 1.24, "HISS": 1.38, "HSE06, relaxed": 1.19}], "agreement": {"margin": 0.16, "all methods": {"on_each_member's_sign": {"agree": 2, "disagree": 0}, "on_each_pair's_order": {"agree": 0, "disagree": 0, "too_close_to_tell": 1}}, "DD-PBE0 against HSE06": {"on_each_member's_sign": {"agree": 2, "disagree": 0}, "on_each_pair's_order": {"agree": 0, "disagree": 0, "too_close_to_tell": 1}, "mean_difference": 0.045, "mean_absolute_difference_as_percent_of_the_mean_size": 3.6, "mean_absolute_difference_in_changes_between_members_as_percent_of_their_mean_size": null}, "HISS against HSE06": {"on_each_member's_sign": {"agree": 2, "disagree": 0}, "on_each_pair's_order": {"agree": 0, "disagree": 0, "too_close_to_tell": 1}, "mean_difference": 0.175, "mean_absolute_difference_as_percent_of_the_mean_size": 14.1, "mean_absolute_difference_in_changes_between_members_as_percent_of_their_mean_size": null}, "HSE06, relaxed against HSE06": {"on_each_member's_sign": {"agree": 2, "disagree": 0}, "on_each_pair's_order": {"agree": 0, "disagree": 0, "too_close_to_tell": 1}, "mean_difference": 0.0, "mean_absolute_difference_as_percent_of_the_mean_size": 0.0, "mean_absolute_difference_in_changes_between_members_as_percent_of_their_mean_size": null}}}, {"quantity": "the mean over sites of log10 of the rate per second of the lowest hop found at charge −1 (from H on metal to a hydroxyl), at 400 °C", "methods_and_checks": ["Plane-wave PAW DFT, in periodic amorphous cells of about 72 metal atoms that a learned potential quenched and r²SCAN relaxed. r²SCAN found the structures, and the hybrids are single points there. DD-PBE0 has 1/ε∞ of exact exchange, and HISS is a double range-separated hybrid. \"HSE06, relaxed\" is no single point, but has each structure converged again in HSE06. At each charge DFT relaxed starting structures about the site, and for a full shell that stayed there a learned potential proposed more. The lowest form at the site was taken, which needn't be the lowest in the cell. Where hops were searched, it then settled, step by step, into any lower minimum that it reaches with its electrons kept, either over less than 0.2 eV or, if that minimum is no hop away, by a way no higher than its lowest hop. Values are for the settled form unless they say otherwise. H was searched throughout one sphere, of radius 3.5 Å about an O, so its forms lie at different places. At +1 it's a hydroxyl. At −1 it was searched as H⁻ on metal, and separately as a hydroxyl beside two electrons that metals trap within 4.2 Å of the H, and a level takes the lower of those in each method unless it says otherwise. That second search mostly began by drawing two metals together as the O between them made way. It had no learned potential, hops or settling, so how fast its form arises is unknown, and charge 0 wasn't started from it. A hop moves an O or H by over 1.5 Å to another site, or changes what an H is bonded to. It keeps any trapped electrons at every minimum and saddle on its way, and in r²SCAN has a barrier back of at least 0.15 eV. Its barrier is r²SCAN's highest saddle over the start, with no zero-point energy or correction for images. Where it has several, those within 0.1 eV of that one were tested too, and some lower ones, as where its prefactor is large. Its rate adds the waiting time over any of them that lengthens the wait by a quarter or more in some method. An untested one may still be the slowest. A rate is along that one way, and counts no time in any minimum but the start. A hop's end may fall further. A single hop may be undone, so these aren't the activation energies of diffusion. A hop is a site's lowest of its sort in r²SCAN, even where the defect would sooner ionise. A site has no value where none of that sort was converged, and may have none where its search suggests a lower one, so those that have one needn't be typical. Nor has it one in a method in which the hop is shallow, with a filled level at its start or a counted saddle over the conduction edge or within 0.3 eV of it. Rates are from harmonic transition-state theory with quantum modes and no thermal expansion, times Skodje and Truhlar's tunnelling factor for a parabolic barrier. A prefactor is one saddle's rate divided by exp(−barrier/kT), so it includes the zero-point energy, which the barrier leaves out. Every method's rate has r²SCAN's prefactor, in which any other mode within 15 cm⁻¹ of zero counts as 15. Two sites of a cell that give the same values, as where they lead to one form, count once. The methods share their sites, so they can agree on a difference that is only the sites' scatter, and the margin is only about one standard error of a difference. Against the RPA at the same structures, 36 barriers of defects with H were on average 12% lower in r²SCAN, and 7 to 8% in HSE06 and DD-PBE0, while HISS's scattered by 12%. For 24 of bare vacancies, the root mean square difference was 5% in HSE06 and DD-PBE0, 10% in r²SCAN and 14% in HISS. Converged again in cells eight times as large, in r²SCAN at the lower cutoff, 61 barriers moved by 0.10 eV (root mean square; 12% of their mean), and most where the defect rearranges the film widely. Nine more had saddles whose filled level lay over r²SCAN's conduction edge or within 0.3 eV of it, and at least four of those ionised. Even with their electrons kept at the defect, the nine fell by 25% on average (17% in HSE06 at those structures), and two by over 75%. We found no measurement of single hops in a film, or of H⁻'s, so only H⁺'s long-range diffusion was tested. For H⁺ in crystalline In₂O₃, HSE06's diffusivity at 450 °C was 6 times the measured one, within our bar of 30 times, but its activation energy was 44% (0.21 eV) too high, which misses our bar of 25%. In amorphous InGaZnO₄, HSE06's diffusivity (a geometric mean of eight cells) was off from four measured ones by a factor of 12 (from the logarithms' root mean square), within the bar of 30, being about 12 times too low at 100 °C and 19 times too high at 400. Its activation energy was 54% (0.44 eV) over the slope through those four, which misses the bar of 25%, and the other methods' were 46 to 68% over. The search was widened after the first comparison, in which HSE06 had a factor of 14 and 61%. The four are from one study, by way of a later paper's figure, of films rich in H whose ratio we took to be 1:1:1, and don't lie on one line: deuterium's slope up to 200 °C is 0.89 eV, and H's from 300 °C is 1.29. In crystalline ZnO, where we set no bar as measured slopes disagree, HSE06's diffusivity at 300 °C was about 85 times two measured ones, which traps may lower. Models of films' anneals and transistors' drift that were built on like calculations have missed their tests against measurements."], "members": [{"member": "In:Ga:Zn = 1:2:0, cooled at 10 K/ps", "note": "Over 18 of 32 sites, with a standard error of about 0.76. In r²SCAN the defect would probably ionise first at 1 of them, and the hop is shallow at 9 of them, where a larger cell would probably lower its barrier.", "HSE06": 4.4, "DD-PBE0": 4.1, "HISS": 3.2, "HSE06, relaxed": 4.4}, {"member": "In:Ga:Zn = 1:2:1, cooled at 10 K/ps", "note": "Over 14 of 32 sites, with a standard error of about 0.69. In r²SCAN the defect would probably ionise first at 1 of them, and the hop is shallow at 5 of them, where a larger cell would probably lower its barrier.", "HSE06": 4.9, "DD-PBE0": 4.5, "HISS": 3.5, "HSE06, relaxed": 4.9}], "agreement": {"margin": 1.08, "all methods": {"on_each_member's_sign": {"agree": 2, "disagree": 0}, "on_each_pair's_order": {"agree": 0, "disagree": 0, "too_close_to_tell": 1}}, "DD-PBE0 against HSE06": {"on_each_member's_sign": {"agree": 2, "disagree": 0}, "on_each_pair's_order": {"agree": 0, "disagree": 0, "too_close_to_tell": 1}, "mean_difference": -0.35, "mean_absolute_difference_as_percent_of_the_mean_size": 7.5, "mean_absolute_difference_in_changes_between_members_as_percent_of_their_mean_size": null}, "HISS against HSE06": {"on_each_member's_sign": {"agree": 2, "disagree": 0}, "on_each_pair's_order": {"agree": 0, "disagree": 0, "too_close_to_tell": 1}, "mean_difference": -1.3, "mean_absolute_difference_as_percent_of_the_mean_size": 28.0, "mean_absolute_difference_in_changes_between_members_as_percent_of_their_mean_size": null}, "HSE06, relaxed against HSE06": {"on_each_member's_sign": {"agree": 2, "disagree": 0}, "on_each_pair's_order": {"agree": 0, "disagree": 0, "too_close_to_tell": 1}, "mean_difference": 0.0, "mean_absolute_difference_as_percent_of_the_mean_size": 0.0, "mean_absolute_difference_in_changes_between_members_as_percent_of_their_mean_size": null}}}]}